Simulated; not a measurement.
{"material": "RuB₂ on Si(111)", "family": "metallic compounds on silicon and germanium", "design": {"semiconductor": "Si", "face": "(111)", "contact": "RuB2"}, "name": "RuB₂ on Si(111)", "semiconductor": "Si", "semiconductor_face": "(111)", "contact": "RuB2", "contact_structure": "relaxed from COD 1510818", "contact_space_group": "Pmmn", "spin": "none, so any magnetic order is left out", "terminating_element": null, "segregated_element": null, "method": "Periodic cells of alternating semiconductor and contact, each with two interfaces and its own orientation of the contact, which takes the strain. The learned potential PET-MAD chose each cell's endings and arrangement. Our DFT code then relaxed all but the semiconductor's middle in r²SCAN (PAW, 480 eV). A barrier joins r²SCAN's Fermi level to the bulk's HSE06 band edges through the electrostatic potential in that middle, with spin–orbit coupling in the valence edge. It and the interface energy are means of the cell's two interfaces. The interface energy is against the bulk semiconductor and the strained contact, whose strain energy is the learned potential's, at the chemical potentials given, which are in the middle of any range that is left free, and against the pure element for any added atoms. That with no reservoir has each cell at the potentials that favour it least, of those that the two crystals allow. A relaxation has settled once its forces are under 0.12 eV/Å and the next step promises under 0.03 eV, or once they are under 0.35 eV/Å and two steps have gained under 0.03 eV.", "check_against_measurements": {"summary": "This method failed its comparison with measurements on such contacts. Against published barriers of 12 compound contacts on Si and Ge, half of them sputtered nitrides and most with one reading, it was 0.30 eV off (root mean square). The difference between two contacts was 0.36 eV off, which is worse than the 0.26 eV of predicting none, and had the right sign in only 7 of 18 pairs that differ by 0.2 eV or more. Three of the nitrides, including the worst miss, had an amorphous layer at the interface, which the calculation lacks, but it fails without them too. SiGe and interface energies are unchecked. So these values are this method's, and aren't known to be a real contact's.", "properties": {}}, "notes": ["every interface is clean and at 0 K; the search lets the outer 3 to 4 Å of each crystal mix, which for a reactive metal can take up most or all of the contact, as that may be only 11 Å thick", "the search is short and can miss the lowest arrangement, and the barriers have no image lowering or band bending", "the k-mesh is shifted to leave out the zone's centre, so states at a band's very edge aren't sampled; a negative barrier means that the Fermi level lies in the band, and its size is rough", "VASP supplied the band edges' small steps from the k-mesh to the true extrema, and the spin–orbit shift"], "caution": "Some of these results are doubtful; see the notes after them.", "electron_barrier_eV": 0.56, "hole_barrier_eV": 0.56, "hse06_band_gap_eV": 1.12, "interface_energy_J_per_m2": 1.0, "interface_energy_with_no_reservoir_J_per_m2": 1.4, "values_are": "means over the cells", "cells_without_a_result": 0, "barrier_standard_error_eV": 0.07, "barrier_standard_error_is": "from the 0.14 eV by which such a contact's cells usually scatter", "chemical_potentials_against_the_elements_eV": {"Si": 0.0, "Ru": -0.47, "B": -0.23}, "cells": [{"contact_face": "(110)", "contact_strains_percent": [4.5, -2.6], "area_angstrom2": 89.7, "formula": "B79Ru50Si115", "electron_barrier_eV": 0.56, "hole_barrier_eV": 0.56, "interface_energy_J_per_m2": 0.92, "depth_of_the_deepest_atom_whose_bonding_differs_from_the_bulks_angstrom": 4.0, "k_mesh": [4, 2, 1], "largest_force_eV_per_angstrom": 0.055, "relaxation_settled": true, "thickest_mixed_layer_angstrom": 2.1, "contact_atoms": 129, "contact_atoms_over_3.6_angstrom_from_the_semiconductors": 75, "structure_from_the_learned_potential": {"lattice_angstrom": [[0.0, 6.662, 0.0], [-13.463, -3.331, 0.0], [1.823, 3.176, 38.691]], "species": ["B", "B", "B", "B", "B", "B", "B", "B", "Ru", "Ru", "Ru", "Ru", "Ru", "Ru", "Ru", "Ru", "B", "B", "B", "B", "B", "B", "B", "B", "B", "B", "B", "B", "B", "B", "B", "B", "Ru", "Ru", "Ru", "Ru", "Ru", "Ru", "Ru", "Ru", "Si", "Si", "Si", "Si", "Si", "Si", "Si", "Si", "Si", "Si", "Ru", "Si", "Si", "Si", "Si", "Si", "Si", "Si", "Si", "Si", "Si", "Si", "Si", "Si", "Si", "Si", "Si", "Si", "Si", "Si", "Si", "Si", "Si", "Si", "Si", "Si", "Si", "Si", "Si", "Si", "Si", "Si", "Si", "Si", "Si", "Si", "Si", "Si", "Si", "Si", "Si", "Si", "Si", "Si", "Si", "Si", "Si", "Si", "Si", "Si", "Si", "Si", "Si", "Si", "Si", "Si", "Si", "Si", "Si", "Si", "Si", "Si", "Si", "Si", "Si", "Si", "Si", "Si", "Si", "Si", "Si", "Si", "Si", "Si", "Si", "Si", "Si", "Si", "Si", "Si", "Si", "Si", "Si", "Si", "Si", "Si", "Si", "Si", "Si", "Si", "Si", "Si", "Si", "Si", "Si", "Si", "Si", "Si", "Si", "Ru", "Si", "Si", "Si", "Si", "Si", "Si", "Ru", "Ru", "Ru", "Ru", "Ru", "Ru", "Ru", "Ru", "Si", "B", "B", "B", "B", "B", "B", "B", "B", "B", "B", "B", "B", "B", "B", "B", "Ru", "Ru", "Ru", "Ru", "Ru", "Ru", "Ru", "Ru", "B", "B", "B", "B", "B", "B", "B", "B", "B", "B", "B", "B", "B", "B", "B", "B", "Ru", "Ru", "Ru", "Ru", "Ru", "Ru", "Ru", "Ru", "B", "B", "B", "B", "B", "B", "B", "B", "B", "B", "B", "B", "B", "B", "B", "B", "Ru", "Ru", "Ru", "Ru", "Ru", "Ru", "Ru", "Ru", "B", "B", "B", "B", "B", "B", "B", "B"], "cartesian_positions_angstrom": [[-6.15, 1.236, -15.013], [-8.746, 2.616, -15.023], [-9.533, -1.262, -14.986], [-5.367, 5.111, -14.964], [-12.867, 2.872, -14.92], [-2.779, 3.721, -14.935], [-12.099, 0.115, -14.92], [-2.001, 0.947, -14.908], [-7.631, 4.445, -14.618], [-8.231, 0.606, -14.553], [-4.246, 0.289, -14.529], [-0.876, 2.775, -14.483], [-11.582, -1.896, -14.469], [-10.955, 1.911, -14.459], [-1.469, 5.578, -14.432], [-4.834, 3.085, -14.445], [-6.298, -0.344, -14.041], [-7.086, 2.402, -14.045], [-9.686, 3.772, -14.025], [-0.334, 0.725, -13.942], [-3.729, 4.901, -13.959], [-10.43, -0.11, -13.912], [-2.913, 2.146, -13.911], [-13.002, 1.292, -13.887], [-8.553, 4.191, -12.679], [-5.214, 0.175, -12.605], [-7.737, 1.45, -12.607], [-0.996, -0.238, -12.477], [-1.767, 2.601, -12.457], [-4.422, 3.983, -12.463], [-11.14, -1.07, -12.445], [-11.84, 1.697, -12.401], [-7.403, -0.639, -12.258], [-6.605, 3.356, -12.235], [-10.656, 3.531, -12.133], [-13.289, -1.707, -12.102], [-3.237, 5.832, -12.108], [-0.471, 4.427, -11.996], [-9.877, 0.733, -11.988], [-3.958, 1.962, -12.0], [-5.507, 5.298, -11.085], [-9.463, -1.384, -11.044], [-1.896, 1.023, -10.986], [-8.732, 2.786, -10.948], [-2.624, 3.774, -10.866], [-12.909, 2.99, -10.832], [-12.024, 0.139, -10.83], [-5.921, 2.189, -10.334], [-7.709, 0.578, -10.322], [-4.097, 0.358, -10.191], [-7.545, 4.537, -9.789], [-2.003, 3.351, -8.454], [-13.38, 3.257, -8.419], [-11.622, -0.008, -8.42], [-9.502, 3.33, -8.379], [-5.735, 3.282, -8.224], [-7.734, -0.072, -8.076], [-3.832, 0.025, -7.966], [-11.486, -2.234, -7.572], [-1.827, 1.14, -7.52], [-0.056, 4.409, -7.532], [-9.687, 1.102, -7.522], [-3.83, 4.403, -7.444], [-5.82, 1.091, -7.364], [-7.682, 4.336, -7.369], [-7.693, 4.442, -5.104], [-3.846, 4.442, -5.104], [-5.77, 1.11, -5.104], [0.0, 4.442, -5.104], [-1.923, 1.11, -5.104], [-9.616, 1.11, -5.104], [-11.539, -2.221, -5.104], [-5.77, -1.11, -4.318], [-1.923, 5.552, -4.318], [-3.846, 2.221, -4.318], [-11.539, 2.221, -4.318], [0.0, 2.221, -4.318], [-7.693, 2.221, -4.318], [-9.616, -1.11, -4.318], [-5.77, -1.11, -1.963], [-1.923, 5.552, -1.963], [-3.846, 2.221, -1.963], [-11.539, 2.221, -1.963], [0.0, 2.221, -1.963], [-7.693, 2.221, -1.963], [-9.616, -1.11, -1.963], [-3.846, 0.0, -1.178], [0.0, 6.662, -1.178], [-1.923, 3.331, -1.178], [-9.616, 3.331, -1.178], [-11.539, 0.0, -1.178], [-5.77, 3.331, -1.178], [-7.693, 0.0, -1.178], [-3.846, 0.0, 1.178], [0.0, 6.662, 1.178], [-1.923, 3.331, 1.178], [-9.616, 3.331, 1.178], [-11.539, 0.0, 1.178], [-5.77, 3.331, 1.178], [-7.693, 0.0, 1.178], [-1.923, 1.11, 1.963], [-11.539, -2.221, 1.963], [0.0, 4.442, 1.963], [-7.693, 4.442, 1.963], [-9.616, 1.11, 1.963], [-3.846, 4.442, 1.963], [-5.77, 1.11, 1.963], [-1.923, 1.11, 4.318], [-11.539, -2.221, 4.318], [0.0, 4.442, 4.318], [-7.693, 4.442, 4.318], [-9.616, 1.11, 4.318], [-3.846, 4.442, 4.318], [-5.77, 1.11, 4.318], [0.0, 2.221, 5.104], [-9.616, -1.11, 5.104], [-11.539, 2.221, 5.104], [-5.77, -1.11, 5.104], [-7.693, 2.221, 5.104], [-1.923, 5.552, 5.104], [-3.846, 2.221, 5.104], [-7.685, 2.229, 7.406], [-3.884, 2.22, 7.445], [-1.952, 5.539, 7.455], [-11.488, 2.206, 7.475], [-13.446, -1.106, 7.48], [-9.603, -1.08, 7.478], [-5.84, -1.086, 7.517], [-13.446, 3.296, 8.165], [-1.956, 3.299, 8.223], [-9.543, 3.359, 8.219], [-3.892, 0.005, 8.243], [-5.808, 3.326, 8.253], [-11.502, -0.012, 8.341], [-7.759, 0.098, 8.364], [-13.4, 3.121, 10.476], [-9.264, 3.095, 10.544], [-2.006, 3.187, 10.567], [-3.893, -0.056, 10.592], [-5.88, 3.22, 10.609], [-8.132, 0.865, 10.66], [-11.506, -0.28, 10.738], [-11.379, -2.618, 11.219], [-1.863, 0.922, 11.254], [-0.061, 4.241, 11.27], [-3.967, 4.376, 11.275], [-5.625, 1.139, 11.789], [-7.606, 4.326, 11.811], [-9.932, 0.274, 12.476], [-7.56, -0.08, 12.699], [-8.044, 2.297, 13.358], [-4.736, 4.811, 13.46], [-10.867, 3.858, 13.477], [-3.94, 1.94, 13.489], [-1.466, 0.568, 13.53], [-0.544, 4.359, 13.537], [-6.873, 4.245, 14.395], [-10.122, 1.81, 14.421], [-2.839, 3.796, 14.529], [-9.727, -1.002, 14.537], [-6.111, 1.422, 14.513], [-12.965, 2.974, 14.565], [-3.54, -0.076, 14.674], [-0.308, 2.335, 14.754], [-12.026, 0.559, 14.815], [-8.26, 0.686, 14.826], [-9.1, 3.649, 14.868], [-5.774, -0.592, 14.851], [-4.978, 3.231, 14.908], [-1.585, 5.629, 14.959], [-11.788, -1.702, 14.989], [-2.411, 1.767, 15.036], [-6.429, -1.574, 16.317], [-7.214, 1.164, 16.326], [-9.742, 2.608, 16.362], [-3.845, 3.658, 16.387], [-0.44, 6.102, 16.421], [-10.603, -1.359, 16.435], [-3.069, 0.852, 16.49], [-13.195, -0.038, 16.569], [-9.263, 0.556, 16.849], [-5.92, 3.042, 16.87], [-8.648, 4.399, 16.883], [-5.314, 0.213, 16.894], [-11.967, 1.807, 16.963], [-1.955, 2.678, 16.956], [-2.491, 5.472, 16.999], [-12.609, -2.06, 17.053], [-8.13, 2.36, 17.342], [-4.776, 4.85, 17.349], [-7.364, -0.412, 17.351], [-10.705, 3.704, 17.405], [-1.38, 0.636, 17.417], [-0.599, 4.537, 17.438], [-4.012, 2.069, 17.405], [-11.496, -0.206, 17.457], [-6.258, 0.016, 18.826], [-2.889, 2.504, 18.883], [-9.599, 4.181, 18.856], [-12.95, 1.666, 18.903], [-8.835, 1.416, 18.823], [-5.473, 3.905, 18.826], [-12.188, -1.119, 18.932], [-2.094, -0.283, 18.897], [-4.351, -0.938, 19.289], [-0.973, 1.547, 19.336], [-7.703, 3.228, 19.298], [-11.047, 0.705, 19.382], [-8.323, -0.609, 19.31], [-4.957, 1.871, 19.356], [-11.639, 3.517, 19.406], [-1.552, 4.352, 19.408], [-6.411, 5.089, 19.788], [-3.036, 0.914, 19.834], [-9.755, 2.576, 19.831], [-13.118, 0.072, 19.873], [-7.189, 1.204, 19.789], [-3.82, 3.698, 19.809], [-10.522, -1.315, 19.857], [-0.427, 6.183, 19.852], [-5.289, -1.121, 21.252], [-1.913, 1.366, 21.306], [-8.655, 3.046, 21.281], [-12.002, 0.533, 21.336], [-7.891, 0.272, 21.265], [-4.51, 2.758, 21.286], [-11.23, -2.243, 21.334], [-1.133, 5.251, 21.33], [-3.384, 4.591, 21.727], [-0.008, 0.417, 21.78], [-6.768, 2.097, 21.716], [-10.098, -0.425, 21.806], [-7.362, -1.755, 21.739], [-3.974, 0.728, 21.8], [-10.705, 2.399, 21.824], [-0.598, 3.225, 21.839], [-5.449, 3.951, 22.215], [-2.068, -0.22, 22.279], [-8.811, 1.448, 22.26], [-12.162, -1.062, 22.304], [-6.228, 0.064, 22.188], [-2.844, 2.56, 22.247], [-9.575, 4.213, 22.287], [-12.939, 1.719, 22.296]]}, "structure_relaxed_in_r2scan": {"lattice_angstrom": [[0.0, 6.662, 0.0], [-13.463, -3.331, 0.0], [1.866, 3.114, 38.698]], "species": ["B", "B", "B", "B", "B", "B", "B", "B", "Ru", "Ru", "Ru", "Ru", "Ru", "Ru", "Ru", "Ru", "B", "B", "B", "B", "B", "B", "B", "B", "B", "B", "B", "B", "B", "B", "B", "B", "Ru", "Ru", "Ru", "Ru", "Ru", "Ru", "Ru", "Ru", "Si", "Si", "Si", "Si", "Si", "Si", "Si", "Si", "Si", "Si", "Ru", "Si", "Si", "Si", "Si", "Si", "Si", "Si", "Si", "Si", "Si", "Si", "Si", "Si", "Si", "Si", "Si", "Si", "Si", "Si", "Si", "Si", "Si", "Si", "Si", "Si", "Si", "Si", "Si", "Si", "Si", "Si", "Si", "Si", "Si", "Si", "Si", "Si", "Si", "Si", "Si", "Si", "Si", "Si", "Si", "Si", "Si", "Si", "Si", "Si", "Si", "Si", "Si", "Si", "Si", "Si", "Si", "Si", "Si", "Si", "Si", "Si", "Si", "Si", "Si", "Si", "Si", "Si", "Si", "Si", "Si", "Si", "Si", "Si", "Si", "Si", "Si", "Si", "Si", "Si", "Si", "Si", "Si", "Si", "Si", "Si", "Si", "Si", "Si", "Si", "Si", "Si", "Si", "Si", "Si", "Si", "Si", "Si", "Si", "Ru", "Si", "Si", "Si", "Si", "Si", "Si", "Ru", "Ru", "Ru", "Ru", "Ru", "Ru", "Ru", "Ru", "Si", "B", "B", "B", "B", "B", "B", "B", "B", "B", "B", "B", "B", "B", "B", "B", "Ru", "Ru", "Ru", "Ru", "Ru", "Ru", "Ru", "Ru", "B", "B", "B", "B", "B", "B", "B", "B", "B", "B", "B", "B", "B", "B", "B", "B", "Ru", "Ru", "Ru", "Ru", "Ru", "Ru", "Ru", "Ru", "B", "B", "B", "B", "B", "B", "B", "B", "B", "B", "B", "B", "B", "B", "B", "B", "Ru", "Ru", "Ru", "Ru", "Ru", "Ru", "Ru", "Ru", "B", "B", "B", "B", "B", "B", "B", "B"], "cartesian_positions_angstrom": [[-6.175, 1.251, -14.979], [-8.783, 2.631, -14.992], [-9.564, -1.248, -14.965], [-5.411, 5.127, -14.923], [-12.897, 2.89, -14.921], [-2.817, 3.742, -14.907], [-12.133, 0.133, -14.922], [-2.03, 0.969, -14.906], [-7.666, 4.444, -14.606], [-8.257, 0.611, -14.528], [-4.265, 0.284, -14.495], [-0.902, 2.786, -14.479], [-11.62, -1.88, -14.477], [-10.987, 1.927, -14.475], [-1.497, 5.601, -14.435], [-4.871, 3.099, -14.416], [-6.322, -0.318, -14.001], [-7.13, 2.405, -14.02], [-9.72, 3.793, -14.007], [-0.352, 0.738, -13.939], [-3.771, 4.893, -13.906], [-10.47, -0.096, -13.913], [-2.935, 2.157, -13.91], [-13.026, 1.306, -13.901], [-8.573, 4.19, -12.652], [-5.195, 0.143, -12.552], [-7.763, 1.444, -12.562], [-0.997, -0.247, -12.479], [-1.758, 2.574, -12.464], [-4.437, 3.946, -12.408], [-11.168, -1.053, -12.439], [-11.875, 1.701, -12.405], [-7.408, -0.636, -12.212], [-6.652, 3.32, -12.188], [-10.721, 3.551, -12.111], [-13.291, -1.696, -12.082], [-3.183, 5.752, -12.022], [-0.52, 4.41, -12.025], [-9.935, 0.765, -11.981], [-3.897, 1.922, -11.98], [-5.529, 5.237, -11.056], [-9.498, -1.372, -11.036], [-1.875, 0.977, -10.986], [-8.782, 2.768, -10.919], [-2.608, 3.712, -10.831], [-12.915, 2.961, -10.817], [-12.058, 0.163, -10.83], [-5.854, 2.111, -10.349], [-7.726, 0.6, -10.285], [-4.127, 0.313, -10.183], [-7.607, 4.519, -9.764], [-2.001, 3.343, -8.446], [-13.402, 3.252, -8.42], [-11.63, -0.019, -8.42], [-9.539, 3.323, -8.352], [-5.755, 3.258, -8.264], [-7.755, -0.095, -8.07], [-3.825, 0.012, -7.964], [-11.514, -2.242, -7.564], [-1.83, 1.131, -7.505], [-0.059, 4.408, -7.52], [-9.702, 1.089, -7.517], [-3.852, 4.381, -7.452], [-5.83, 1.072, -7.366], [-7.715, 4.302, -7.366], [-7.693, 4.442, -5.104], [-3.846, 4.442, -5.104], [-5.77, 1.11, -5.104], [0.0, 4.442, -5.104], [-1.923, 1.11, -5.104], [-9.616, 1.11, -5.104], [-11.539, -2.221, -5.104], [-5.77, -1.11, -4.318], [-1.923, 5.552, -4.318], [-3.846, 2.221, -4.318], [-11.539, 2.221, -4.318], [0.0, 2.221, -4.318], [-7.693, 2.221, -4.318], [-9.616, -1.11, -4.318], [-5.77, -1.11, -1.963], [-1.923, 5.552, -1.963], [-3.846, 2.221, -1.963], [-11.539, 2.221, -1.963], [0.0, 2.221, -1.963], [-7.693, 2.221, -1.963], [-9.616, -1.11, -1.963], [-3.846, 0.0, -1.178], [0.0, 6.662, -1.178], [-1.923, 3.331, -1.178], [-9.616, 3.331, -1.178], [-11.539, 0.0, -1.178], [-5.77, 3.331, -1.178], [-7.693, 0.0, -1.178], [-3.846, 0.0, 1.178], [0.0, 6.662, 1.178], [-1.923, 3.331, 1.178], [-9.616, 3.331, 1.178], [-11.539, 0.0, 1.178], [-5.77, 3.331, 1.178], [-7.693, 0.0, 1.178], [-1.923, 1.11, 1.963], [-11.539, -2.221, 1.963], [0.0, 4.442, 1.963], [-7.693, 4.442, 1.963], [-9.616, 1.11, 1.963], [-3.846, 4.442, 1.963], [-5.77, 1.11, 1.963], [-1.923, 1.11, 4.318], [-11.539, -2.221, 4.318], [0.0, 4.442, 4.318], [-7.693, 4.442, 4.318], [-9.616, 1.11, 4.318], [-3.846, 4.442, 4.318], [-5.77, 1.11, 4.318], [0.0, 2.221, 5.104], [-9.616, -1.11, 5.104], [-11.539, 2.221, 5.104], [-5.77, -1.11, 5.104], [-7.693, 2.221, 5.104], [-1.923, 5.552, 5.104], [-3.846, 2.221, 5.104], [-7.688, 2.245, 7.395], [-3.873, 2.243, 7.439], [-1.94, 5.559, 7.456], [-11.478, 2.229, 7.476], [-13.435, -1.086, 7.483], [-9.601, -1.056, 7.48], [-5.816, -1.073, 7.512], [-13.435, 3.314, 8.164], [-1.946, 3.319, 8.213], [-9.534, 3.382, 8.224], [-3.876, 0.032, 8.228], [-5.809, 3.333, 8.23], [-11.495, 0.013, 8.347], [-7.732, 0.107, 8.348], [-13.404, 3.122, 10.474], [-9.269, 3.099, 10.555], [-2.011, 3.196, 10.556], [-3.879, -0.053, 10.57], [-5.89, 3.215, 10.58], [-8.088, 0.87, 10.652], [-11.488, -0.281, 10.745], [-11.391, -2.627, 11.248], [-1.862, 0.931, 11.256], [-0.057, 4.237, 11.258], [-3.976, 4.374, 11.231], [-5.607, 1.137, 11.789], [-7.581, 4.312, 11.825], [-9.902, 0.27, 12.504], [-7.523, -0.103, 12.691], [-8.06, 2.257, 13.386], [-4.701, 4.773, 13.438], [-10.863, 3.832, 13.492], [-3.93, 1.932, 13.516], [-1.492, 0.556, 13.534], [-0.602, 4.383, 13.512], [-6.877, 4.218, 14.361], [-10.149, 1.763, 14.444], [-2.799, 3.799, 14.579], [-9.645, -1.043, 14.524], [-6.096, 1.399, 14.512], [-12.981, 3.029, 14.586], [-3.561, -0.099, 14.692], [-0.333, 2.342, 14.733], [-12.105, 0.617, 14.776], [-8.262, 0.638, 14.817], [-9.097, 3.61, 14.86], [-5.763, -0.63, 14.853], [-4.987, 3.231, 14.923], [-1.602, 5.63, 14.966], [-11.784, -1.685, 14.964], [-2.405, 1.749, 15.061], [-6.436, -1.599, 16.315], [-7.195, 1.136, 16.324], [-9.739, 2.587, 16.377], [-3.847, 3.633, 16.417], [-0.453, 6.088, 16.428], [-10.594, -1.358, 16.405], [-3.074, 0.839, 16.506], [-13.213, -0.043, 16.54], [-9.243, 0.521, 16.879], [-5.918, 3.021, 16.89], [-8.656, 4.365, 16.904], [-5.297, 0.178, 16.927], [-11.992, 1.791, 16.961], [-1.944, 2.644, 16.998], [-2.496, 5.44, 17.012], [-12.62, -2.06, 17.036], [-8.121, 2.318, 17.337], [-4.778, 4.816, 17.368], [-7.355, -0.451, 17.357], [-10.715, 3.691, 17.387], [-1.383, 0.6, 17.434], [-0.602, 4.516, 17.446], [-4.011, 2.043, 17.425], [-11.489, -0.22, 17.439], [-6.255, -0.023, 18.845], [-2.883, 2.468, 18.909], [-9.598, 4.15, 18.85], [-12.948, 1.637, 18.902], [-8.827, 1.386, 18.829], [-5.48, 3.874, 18.842], [-12.185, -1.139, 18.917], [-2.097, -0.315, 18.911], [-4.344, -0.984, 19.33], [-0.964, 1.503, 19.368], [-7.703, 3.191, 19.31], [-11.046, 0.672, 19.378], [-8.312, -0.641, 19.343], [-4.949, 1.844, 19.374], [-11.638, 3.496, 19.405], [-1.546, 4.319, 19.424], [-6.405, 5.052, 19.812], [-3.027, 0.876, 19.857], [-9.75, 2.547, 19.833], [-13.111, 0.042, 19.876], [-7.182, 1.166, 19.804], [-3.815, 3.657, 19.841], [-10.518, -1.352, 19.855], [-0.424, 6.14, 19.867], [-5.28, -1.174, 21.282], [-1.906, 1.323, 21.332], [-8.65, 3.002, 21.288], [-11.994, 0.495, 21.338], [-7.881, 0.235, 21.285], [-4.509, 2.714, 21.314], [-11.227, -2.276, 21.334], [-1.134, 5.214, 21.349], [-3.375, 4.534, 21.765], [-0.006, 0.366, 21.796], [-6.763, 2.049, 21.732], [-10.094, -0.467, 21.808], [-7.347, -1.793, 21.767], [-3.964, 0.689, 21.821], [-10.697, 2.364, 21.816], [-0.589, 3.19, 21.841], [-5.441, 3.901, 22.248], [-2.06, -0.263, 22.311], [-8.802, 1.409, 22.273], [-12.156, -1.105, 22.312], [-6.215, 0.015, 22.214], [-2.836, 2.506, 22.286], [-9.566, 4.167, 22.292], [-12.927, 1.672, 22.303]]}}, {"contact_face": "(010)", "contact_strains_percent": [3.5, -3.9], "area_angstrom2": 115.3, "formula": "B99Ru62Si140", "electron_barrier_eV": 0.57, "hole_barrier_eV": 0.54, "interface_energy_J_per_m2": 1.0, "depth_of_the_deepest_atom_whose_bonding_differs_from_the_bulks_angstrom": 3.9, "k_mesh": [4, 2, 1], "largest_force_eV_per_angstrom": 0.096, "relaxation_settled": true, "thickest_mixed_layer_angstrom": 3.1, "contact_atoms": 161, "contact_atoms_over_3.6_angstrom_from_the_semiconductors": 93, "structure_from_the_learned_potential": {"lattice_angstrom": [[-1.923, 9.993, 0.0], [-11.539, 0.0, 0.0], [-4.705, 4.319, 36.269]], "species": ["B", "B", "B", "B", "B", "B", "B", "B", "B", "B", "Ru", "Ru", "Ru", "Ru", "Ru", "Ru", "Ru", "Ru", "Ru", "Ru", "B", "B", "B", "B", "B", "B", "B", "B", "B", "B", "B", "B", "B", "B", "B", "B", "B", "B", "B", "Si", "Ru", "Ru", "Ru", "Ru", "Ru", "Ru", "Ru", "Ru", "Ru", "Ru", "Si", "Si", "Si", "Si", "Si", "Si", "Si", "Si", "Si", "Si", "Si", "Si", "Si", "Si", "Si", "Si", "Ru", "Si", "Si", "Si", "Si", "Si", "Si", "Si", "Si", "Si", "Si", "Si", "Si", "Si", "Si", "Si", "Si", "Si", "Si", "Si", "Si", "Si", "Si", "Si", "Si", "Si", "Si", "Si", "Si", "Si", "Si", "Si", "Si", "Si", "Si", "Si", "Si", "Si", "Si", "Si", "Si", "Si", "Si", "Si", "Si", "Si", "Si", "Si", "Si", "Si", "Si", "Si", "Si", "Si", "Si", "Si", "Si", "Si", "Si", "Si", "Si", "Si", "Si", "Si", "Si", "Si", "Si", "Si", "Si", "Si", "Si", "Si", "Si", "Si", "Si", "Si", "Si", "Si", "Si", "Si", "Si", "Si", "Si", "Si", "Si", "Si", "Si", "Si", "Si", "Si", "Si", "Si", "Si", "Si", "Si", "Si", "Si", "Si", "Si", "Si", "Si", "Si", "Si", "Si", "Si", "Si", "Si", "Si", "Si", "Ru", "Si", "Si", "Si", "Si", "Si", "Si", "Si", "Si", "Si", "Si", "Si", "Si", "Si", "Si", "Si", "Ru", "Ru", "Ru", "Ru", "Ru", "Ru", "Ru", "Ru", "Ru", "Ru", "B", "B", "B", "B", "B", "B", "B", "B", "B", "B", "B", "B", "B", "B", "B", "B", "B", "B", "B", "B", "Ru", "Ru", "Ru", "Ru", "Ru", "Ru", "Ru", "Ru", "Ru", "Ru", "B", "B", "B", "B", "B", "B", "B", "B", "B", "B", "B", "B", "B", "B", "B", "B", "B", "B", "B", "B", "Ru", "Ru", "Ru", "Ru", "Ru", "Ru", "Ru", "Ru", "Ru", "Ru", "B", "B", "B", "B", "B", "B", "B", "B", "B", "B", "B", "B", "B", "B", "B", "B", "B", "B", "B", "B", "Ru", "Ru", "Ru", "Ru", "Ru", "Ru", "Ru", "Ru", "Ru", "Ru", "B", "B", "B", "B", "B", "B", "B", "B", "B", "B"], "cartesian_positions_angstrom": [[-2.033, 1.27, -15.595], [-12.623, 8.263, -15.597], [-4.917, 4.263, -15.583], [-2.977, 6.281, -15.581], [-9.74, 5.256, -15.57], [-7.806, 7.276, -15.57], [-8.736, 0.275, -15.556], [-11.606, 3.283, -15.556], [-5.892, 9.267, -15.552], [-6.843, 2.263, -15.536], [-11.165, 6.867, -14.753], [-1.549, 4.825, -14.734], [-8.28, 3.858, -14.718], [-2.541, 9.872, -14.708], [-6.378, 5.874, -14.695], [-3.486, 2.85, -14.694], [-5.407, 0.871, -14.659], [-10.177, 1.846, -14.67], [-4.458, 7.874, -14.671], [-9.238, 8.863, -14.636], [-12.652, 8.308, -13.807], [-2.995, 6.255, -13.791], [-9.765, 5.218, -13.776], [-2.01, 1.271, -13.779], [-4.901, 4.255, -13.768], [-11.537, 3.317, -13.743], [-7.805, 7.279, -13.737], [-5.919, 9.249, -13.724], [-8.707, 0.292, -13.712], [-6.837, 2.25, -13.688], [-7.977, 5.467, -13.313], [-10.904, 8.474, -13.287], [-11.818, 1.529, -13.281], [-3.135, 4.479, -13.279], [-5.065, 2.473, -13.219], [-9.786, 3.384, -13.216], [-4.12, 9.448, -13.215], [-6.065, 7.459, -13.183], [-6.959, 0.439, -13.156], [-12.562, 6.301, -12.882], [-12.38, 9.981, -12.568], [-9.51, 6.907, -12.508], [-4.616, 5.95, -12.537], [-1.707, 3.04, -12.522], [-3.656, 0.954, -12.482], [-6.57, 3.96, -12.455], [-2.698, 7.906, -12.359], [-8.353, 1.823, -12.212], [-7.537, 8.876, -12.214], [-11.017, 4.681, -11.967], [-8.632, 4.878, -11.361], [-11.071, 8.641, -11.156], [-11.824, 1.684, -11.151], [-4.448, 9.305, -11.051], [-5.844, 7.36, -11.029], [-4.859, 4.404, -10.786], [-7.36, 0.118, -10.711], [-3.29, 2.668, -10.687], [-3.09, 6.281, -10.628], [-9.924, 2.876, -10.57], [-1.49, 4.494, -10.575], [-6.687, 2.575, -10.562], [-2.146, 9.456, -10.492], [-4.868, 0.682, -10.483], [-8.183, 7.193, -10.477], [-11.009, 6.479, -10.404], [-6.916, 5.082, -9.828], [-1.996, 3.31, -8.438], [-3.8, 6.633, -8.346], [-3.928, 0.084, -8.348], [-7.639, 0.021, -8.299], [-9.712, 3.202, -8.243], [-5.85, 3.388, -8.226], [-1.914, 9.827, -8.21], [-7.685, 6.774, -8.185], [-11.44, 6.55, -8.13], [-1.92, 1.082, -7.542], [-7.82, 4.422, -7.509], [-5.712, 7.844, -7.509], [-3.854, 4.438, -7.469], [-9.618, 1.01, -7.475], [-11.589, 4.329, -7.441], [-9.61, 7.816, -7.416], [-1.888, 7.644, -7.428], [-5.798, 1.16, -7.416], [-7.693, 4.442, -5.104], [-9.616, 7.773, -5.104], [-9.616, 1.11, -5.104], [-3.846, 4.442, -5.104], [-5.77, 7.773, -5.104], [-5.77, 1.11, -5.104], [-11.539, 4.442, -5.104], [-1.923, 7.773, -5.104], [-1.923, 1.11, -5.104], [-5.77, 5.552, -4.318], [-7.693, 8.883, -4.318], [-7.693, 2.221, -4.318], [-1.923, 5.552, -4.318], [-3.846, 8.883, -4.318], [-3.846, 2.221, -4.318], [-9.616, 5.552, -4.318], [-11.539, 8.883, -4.318], [-11.539, 2.221, -4.318], [-5.77, 5.552, -1.963], [-7.693, 8.883, -1.963], [-7.693, 2.221, -1.963], [-1.923, 5.552, -1.963], [-3.846, 8.883, -1.963], [-3.846, 2.221, -1.963], [-9.616, 5.552, -1.963], [-11.539, 8.883, -1.963], [-11.539, 2.221, -1.963], [-3.846, 6.662, -1.178], [-5.77, 9.993, -1.178], [-5.77, 3.331, -1.178], [-11.539, 6.662, -1.178], [-1.923, 9.993, -1.178], [-1.923, 3.331, -1.178], [-7.693, 6.662, -1.178], [-9.616, 9.993, -1.178], [-9.616, 3.331, -1.178], [-3.846, 6.662, 1.178], [-5.77, 9.993, 1.178], [-5.77, 3.331, 1.178], [-11.539, 6.662, 1.178], [-1.923, 9.993, 1.178], [-1.923, 3.331, 1.178], [-7.693, 6.662, 1.178], [-9.616, 9.993, 1.178], [-9.616, 3.331, 1.178], [-1.923, 7.773, 1.963], [-1.923, 1.11, 1.963], [-3.846, 4.442, 1.963], [-9.616, 7.773, 1.963], [-9.616, 1.11, 1.963], [-11.539, 4.442, 1.963], [-5.77, 7.773, 1.963], [-5.77, 1.11, 1.963], [-7.693, 4.442, 1.963], [-1.923, 7.773, 4.318], [-1.923, 1.11, 4.318], [-3.846, 4.442, 4.318], [-9.616, 7.773, 4.318], [-9.616, 1.11, 4.318], [-11.539, 4.442, 4.318], [-5.77, 7.773, 4.318], [-5.77, 1.11, 4.318], [-7.693, 4.442, 4.318], [-11.539, 8.883, 5.104], [-11.539, 2.221, 5.104], [-1.923, 5.552, 5.104], [-7.693, 8.883, 5.104], [-7.693, 2.221, 5.104], [-9.616, 5.552, 5.104], [-3.846, 8.883, 5.104], [-3.846, 2.221, 5.104], [-5.77, 5.552, 5.104], [-3.888, 8.842, 7.377], [-7.724, 2.351, 7.397], [-5.71, 5.587, 7.469], [-11.467, 2.188, 7.465], [-11.657, 8.908, 7.473], [-9.64, 5.596, 7.466], [-1.872, 5.502, 7.48], [-3.894, 2.146, 7.532], [-7.82, 8.925, 7.59], [-7.862, 0.162, 8.14], [-1.884, 3.211, 8.154], [-7.684, 6.636, 8.239], [-3.726, 6.69, 8.256], [-5.811, 3.386, 8.279], [-2.068, 9.979, 8.28], [-11.544, 6.704, 8.284], [-9.592, 3.409, 8.317], [-5.764, 9.858, 8.349], [-7.227, 8.204, 10.126], [-7.975, 0.625, 10.416], [-1.89, 2.84, 10.443], [-6.57, 3.934, 10.465], [-8.115, 5.842, 10.5], [-3.358, 7.47, 10.485], [-4.929, 9.354, 10.533], [-11.454, 6.919, 10.65], [-2.461, 9.86, 10.674], [-9.179, 3.475, 10.727], [-4.157, 2.545, 11.002], [-5.535, 0.608, 11.041], [-9.568, 8.302, 11.082], [-10.438, 1.493, 11.121], [-1.352, 5.034, 11.242], [-5.716, 6.655, 11.493], [-7.303, 2.23, 12.115], [-10.199, 5.268, 12.118], [-13.046, 8.177, 12.166], [-2.359, 1.117, 12.2], [-5.307, 4.149, 12.429], [-3.369, 6.141, 12.414], [-11.975, 3.112, 12.443], [-9.025, 0.084, 12.501], [-8.082, 7.085, 12.53], [-6.212, 9.078, 12.533], [-8.729, 3.645, 13.088], [-2.916, 9.601, 13.095], [-3.857, 2.601, 13.116], [-11.577, 6.645, 13.131], [-5.794, 0.619, 13.177], [-10.539, 1.568, 13.206], [-1.929, 4.601, 13.218], [-9.582, 8.547, 13.231], [-6.716, 5.59, 13.262], [-4.796, 7.59, 13.259], [-6.954, 3.804, 13.648], [-3.022, 7.802, 13.651], [-12.708, 9.744, 13.643], [-2.098, 2.783, 13.667], [-11.666, 4.824, 13.673], [-9.818, 6.751, 13.684], [-8.777, 1.819, 13.678], [-3.978, 0.806, 13.687], [-7.884, 8.833, 13.767], [-4.971, 5.787, 13.788], [-0.636, 1.191, 14.571], [-8.346, 5.21, 14.595], [-5.441, 2.212, 14.592], [-11.23, 8.204, 14.599], [-3.508, 4.199, 14.617], [-10.237, 3.199, 14.613], [-4.464, 9.202, 14.629], [-1.588, 6.2, 14.63], [-7.361, 0.211, 14.664], [-6.404, 7.224, 14.714], [-6.914, 3.782, 15.489], [-11.684, 4.796, 15.492], [-3.024, 7.796, 15.496], [-12.673, 9.786, 15.489], [-2.083, 2.785, 15.498], [-4.005, 0.805, 15.498], [-9.8, 6.784, 15.508], [-8.804, 1.809, 15.499], [-4.973, 5.802, 15.57], [-7.865, 8.808, 15.566], [-1.918, 4.604, 16.042], [-8.667, 3.605, 16.049], [-11.552, 6.6, 16.055], [-2.883, 9.606, 16.041], [-3.864, 2.611, 16.039], [-6.764, 5.586, 16.066], [-9.646, 8.594, 16.059], [-10.588, 1.606, 16.029], [-4.784, 7.62, 16.074], [-5.764, 0.625, 16.054], [-12.032, 3.198, 16.935], [-7.229, 2.197, 16.933], [-10.11, 5.198, 16.938], [-12.985, 8.202, 16.932], [-2.42, 1.202, 16.926], [-5.314, 4.195, 16.945], [-8.202, 7.196, 16.959], [-9.156, 0.206, 16.934], [-3.367, 6.196, 16.951], [-6.263, 9.198, 16.95], [-1.923, 4.605, 17.834], [-8.67, 3.601, 17.835], [-11.554, 6.596, 17.84], [-2.891, 9.602, 17.826], [-3.855, 2.608, 17.83], [-6.749, 5.598, 17.848], [-9.639, 8.598, 17.846], [-10.589, 1.608, 17.827], [-4.807, 7.603, 17.848], [-5.779, 0.611, 17.84], [-2.077, 2.79, 18.359], [-8.814, 1.788, 18.366], [-11.692, 4.783, 18.374], [-3.029, 7.79, 18.362], [-4.002, 0.799, 18.358], [-6.9, 3.783, 18.369], [-9.786, 6.78, 18.375], [-12.659, 9.784, 18.363], [-4.963, 5.787, 18.368], [-7.852, 8.788, 18.365], [-3.508, 4.199, 19.258], [-10.254, 3.19, 19.268], [-1.588, 6.181, 19.277], [-4.476, 9.189, 19.257], [-5.45, 2.201, 19.255], [-8.335, 5.192, 19.265], [-11.217, 8.183, 19.268], [-0.634, 1.192, 19.252], [-6.391, 7.192, 19.267], [-7.368, 0.193, 19.26], [-2.066, 2.807, 20.151], [-8.811, 1.787, 20.156], [-11.684, 4.779, 20.171], [-3.027, 7.775, 20.14], [-4.006, 0.788, 20.143], [-6.91, 3.782, 20.158], [-9.789, 6.769, 20.166], [-12.668, 9.782, 20.15], [-4.948, 5.794, 20.159], [-7.855, 8.78, 20.148]]}, "structure_relaxed_in_r2scan": {"lattice_angstrom": [[-1.923, 9.993, 0.0], [-11.539, 0.0, 0.0], [-4.676, 4.442, 36.246]], "species": ["B", "B", "B", "B", "B", "B", "B", "B", "B", "B", "Ru", "Ru", "Ru", "Ru", "Ru", "Ru", "Ru", "Ru", "Ru", "Ru", "B", "B", "B", "B", "B", "B", "B", "B", "B", "B", "B", "B", "B", "B", "B", "B", "B", "B", "B", "Si", "Ru", "Ru", "Ru", "Ru", "Ru", "Ru", "Ru", "Ru", "Ru", "Ru", "Si", "Si", "Si", "Si", "Si", "Si", "Si", "Si", "Si", "Si", "Si", "Si", "Si", "Si", "Si", "Si", "Ru", "Si", "Si", "Si", "Si", "Si", "Si", "Si", "Si", "Si", "Si", "Si", "Si", "Si", "Si", "Si", "Si", "Si", "Si", "Si", "Si", "Si", "Si", "Si", "Si", "Si", "Si", "Si", "Si", "Si", "Si", "Si", "Si", "Si", "Si", "Si", "Si", "Si", "Si", "Si", "Si", "Si", "Si", "Si", "Si", "Si", "Si", "Si", "Si", "Si", "Si", "Si", "Si", "Si", "Si", "Si", "Si", "Si", "Si", "Si", "Si", "Si", "Si", "Si", "Si", "Si", "Si", "Si", "Si", "Si", "Si", "Si", "Si", "Si", "Si", "Si", "Si", "Si", "Si", "Si", "Si", "Si", "Si", "Si", "Si", "Si", "Si", "Si", "Si", "Si", "Si", "Si", "Si", "Si", "Si", "Si", "Si", "Si", "Si", "Si", "Si", "Si", "Si", "Si", "Si", "Si", "Si", "Si", "Si", "Ru", "Si", "Si", "Si", "Si", "Si", "Si", "Si", "Si", "Si", "Si", "Si", "Si", "Si", "Si", "Si", "Ru", "Ru", "Ru", "Ru", "Ru", "Ru", "Ru", "Ru", "Ru", "Ru", "B", "B", "B", "B", "B", "B", "B", "B", "B", "B", "B", "B", "B", "B", "B", "B", "B", "B", "B", "B", "Ru", "Ru", "Ru", "Ru", "Ru", "Ru", "Ru", "Ru", "Ru", "Ru", "B", "B", "B", "B", "B", "B", "B", "B", "B", "B", "B", "B", "B", "B", "B", "B", "B", "B", "B", "B", "Ru", "Ru", "Ru", "Ru", "Ru", "Ru", "Ru", "Ru", "Ru", "Ru", "B", "B", "B", "B", "B", "B", "B", "B", "B", "B", "B", "B", "B", "B", "B", "B", "B", "B", "B", "B", "Ru", "Ru", "Ru", "Ru", "Ru", "Ru", "Ru", "Ru", "Ru", "Ru", "B", "B", "B", "B", "B", "B", "B", "B", "B", "B"], "cartesian_positions_angstrom": [[-2.07, 1.194, -15.603], [-12.66, 8.18, -15.597], [-4.953, 4.176, -15.568], [-3.014, 6.197, -15.572], [-9.766, 5.174, -15.562], [-7.836, 7.194, -15.566], [-8.777, 0.187, -15.561], [-11.639, 3.198, -15.556], [-5.923, 9.18, -15.56], [-6.878, 2.178, -15.53], [-11.204, 6.792, -14.752], [-1.592, 4.744, -14.732], [-8.323, 3.774, -14.691], [-2.578, 9.777, -14.72], [-6.419, 5.787, -14.679], [-3.528, 2.754, -14.689], [-5.458, 0.768, -14.658], [-10.223, 1.767, -14.667], [-4.501, 7.798, -14.673], [-9.282, 8.781, -14.646], [-12.67, 8.236, -13.809], [-3.01, 6.18, -13.79], [-9.784, 5.142, -13.762], [-2.046, 1.194, -13.805], [-4.926, 4.16, -13.748], [-11.591, 3.224, -13.751], [-7.84, 7.205, -13.736], [-5.938, 9.17, -13.737], [-8.744, 0.226, -13.74], [-6.862, 2.155, -13.693], [-8.014, 5.402, -13.303], [-10.932, 8.427, -13.29], [-11.87, 1.444, -13.294], [-3.176, 4.406, -13.284], [-5.093, 2.383, -13.208], [-9.832, 3.311, -13.206], [-4.163, 9.384, -13.236], [-6.104, 7.382, -13.183], [-7.011, 0.366, -13.168], [-12.591, 6.229, -12.878], [-12.418, 9.919, -12.594], [-9.555, 6.841, -12.509], [-4.641, 5.888, -12.548], [-1.752, 2.948, -12.551], [-3.681, 0.87, -12.504], [-6.606, 3.888, -12.462], [-2.742, 7.851, -12.418], [-8.393, 1.745, -12.24], [-7.565, 8.806, -12.259], [-11.084, 4.61, -11.978], [-8.664, 4.842, -11.348], [-11.071, 8.599, -11.16], [-11.806, 1.626, -11.159], [-4.448, 9.262, -11.048], [-5.849, 7.311, -11.019], [-4.887, 4.341, -10.793], [-7.384, 0.046, -10.715], [-3.338, 2.565, -10.675], [-3.134, 6.254, -10.634], [-9.908, 2.826, -10.575], [-1.574, 4.421, -10.594], [-6.748, 2.494, -10.551], [-2.131, 9.374, -10.534], [-4.905, 0.629, -10.479], [-8.158, 7.148, -10.485], [-11.036, 6.441, -10.433], [-6.928, 4.975, -9.826], [-1.996, 3.309, -8.425], [-3.81, 6.645, -8.342], [-3.925, 0.07, -8.35], [-7.639, 0.003, -8.296], [-9.701, 3.196, -8.258], [-5.824, 3.377, -8.202], [-1.914, 9.841, -8.242], [-7.68, 6.758, -8.221], [-11.426, 6.552, -8.137], [-1.924, 1.079, -7.545], [-7.806, 4.38, -7.5], [-5.728, 7.836, -7.505], [-3.847, 4.442, -7.461], [-9.617, 1.005, -7.474], [-11.584, 4.327, -7.441], [-9.59, 7.798, -7.41], [-1.884, 7.661, -7.44], [-5.802, 1.149, -7.415], [-7.693, 4.442, -5.104], [-9.616, 7.773, -5.104], [-9.616, 1.11, -5.104], [-3.846, 4.442, -5.104], [-5.77, 7.773, -5.104], [-5.77, 1.11, -5.104], [-11.539, 4.442, -5.104], [-1.923, 7.773, -5.104], [-1.923, 1.11, -5.104], [-5.77, 5.552, -4.318], [-7.693, 8.883, -4.318], [-7.693, 2.221, -4.318], [-1.923, 5.552, -4.318], [-3.846, 8.883, -4.318], [-3.846, 2.221, -4.318], [-9.616, 5.552, -4.318], [-11.539, 8.883, -4.318], [-11.539, 2.221, -4.318], [-5.77, 5.552, -1.963], [-7.693, 8.883, -1.963], [-7.693, 2.221, -1.963], [-1.923, 5.552, -1.963], [-3.846, 8.883, -1.963], [-3.846, 2.221, -1.963], [-9.616, 5.552, -1.963], [-11.539, 8.883, -1.963], [-11.539, 2.221, -1.963], [-3.846, 6.662, -1.178], [-5.77, 9.993, -1.178], [-5.77, 3.331, -1.178], [-11.539, 6.662, -1.178], [-1.923, 9.993, -1.178], [-1.923, 3.331, -1.178], [-7.693, 6.662, -1.178], [-9.616, 9.993, -1.178], [-9.616, 3.331, -1.178], [-3.846, 6.662, 1.178], [-5.77, 9.993, 1.178], [-5.77, 3.331, 1.178], [-11.539, 6.662, 1.178], [-1.923, 9.993, 1.178], [-1.923, 3.331, 1.178], [-7.693, 6.662, 1.178], [-9.616, 9.993, 1.178], [-9.616, 3.331, 1.178], [-1.923, 7.773, 1.963], [-1.923, 1.11, 1.963], [-3.846, 4.442, 1.963], [-9.616, 7.773, 1.963], [-9.616, 1.11, 1.963], [-11.539, 4.442, 1.963], [-5.77, 7.773, 1.963], [-5.77, 1.11, 1.963], [-7.693, 4.442, 1.963], [-1.923, 7.773, 4.318], [-1.923, 1.11, 4.318], [-3.846, 4.442, 4.318], [-9.616, 7.773, 4.318], [-9.616, 1.11, 4.318], [-11.539, 4.442, 4.318], [-5.77, 7.773, 4.318], [-5.77, 1.11, 4.318], [-7.693, 4.442, 4.318], [-11.539, 8.883, 5.104], [-11.539, 2.221, 5.104], [-1.923, 5.552, 5.104], [-7.693, 8.883, 5.104], [-7.693, 2.221, 5.104], [-9.616, 5.552, 5.104], [-3.846, 8.883, 5.104], [-3.846, 2.221, 5.104], [-5.77, 5.552, 5.104], [-3.907, 8.849, 7.373], [-7.718, 2.348, 7.395], [-5.731, 5.611, 7.491], [-11.456, 2.178, 7.463], [-11.669, 8.884, 7.484], [-9.663, 5.594, 7.453], [-1.87, 5.488, 7.472], [-3.888, 2.162, 7.509], [-7.866, 8.937, 7.58], [-7.886, 0.16, 8.177], [-1.872, 3.201, 8.144], [-7.733, 6.637, 8.272], [-3.717, 6.692, 8.245], [-5.798, 3.385, 8.275], [-2.078, 9.964, 8.282], [-11.553, 6.68, 8.33], [-9.579, 3.414, 8.31], [-5.782, 9.892, 8.336], [-7.365, 8.422, 10.052], [-8.295, 0.854, 10.404], [-1.876, 2.813, 10.421], [-6.521, 3.924, 10.477], [-8.079, 5.821, 10.518], [-3.295, 7.45, 10.461], [-4.928, 9.367, 10.5], [-11.41, 6.813, 10.713], [-2.482, 9.819, 10.685], [-9.154, 3.45, 10.713], [-4.117, 2.54, 10.976], [-5.596, 0.67, 10.988], [-9.62, 8.411, 11.01], [-10.572, 1.516, 11.059], [-1.552, 5.02, 11.141], [-5.675, 6.938, 11.361], [-7.281, 2.204, 12.104], [-10.1, 5.23, 12.185], [-13.038, 8.156, 12.214], [-2.347, 1.127, 12.225], [-5.271, 4.101, 12.458], [-3.412, 6.137, 12.412], [-11.971, 3.146, 12.384], [-9.063, 0.082, 12.481], [-8.072, 7.146, 12.472], [-6.244, 9.138, 12.485], [-8.7, 3.642, 13.052], [-2.896, 9.608, 13.075], [-3.825, 2.614, 13.11], [-11.543, 6.639, 13.081], [-5.808, 0.661, 13.153], [-10.549, 1.576, 13.174], [-1.922, 4.611, 13.151], [-9.587, 8.589, 13.184], [-6.721, 5.615, 13.169], [-4.824, 7.613, 13.217], [-6.957, 3.818, 13.612], [-3.054, 7.82, 13.625], [-12.707, 9.762, 13.635], [-2.079, 2.805, 13.636], [-11.679, 4.849, 13.623], [-9.798, 6.794, 13.65], [-8.796, 1.822, 13.638], [-3.988, 0.844, 13.658], [-7.897, 8.872, 13.738], [-5.021, 5.806, 13.726], [-0.623, 1.218, 14.555], [-8.337, 5.234, 14.54], [-5.431, 2.238, 14.567], [-11.226, 8.225, 14.553], [-3.5, 4.232, 14.577], [-10.232, 3.227, 14.549], [-4.464, 9.242, 14.566], [-1.583, 6.233, 14.56], [-7.364, 0.249, 14.628], [-6.41, 7.243, 14.666], [-6.915, 3.824, 15.444], [-11.699, 4.822, 15.445], [-3.041, 7.834, 15.456], [-12.666, 9.814, 15.463], [-2.083, 2.818, 15.461], [-4.015, 0.836, 15.469], [-9.798, 6.82, 15.47], [-8.818, 1.841, 15.462], [-4.976, 5.825, 15.512], [-7.871, 8.832, 15.528], [-1.916, 4.632, 16.006], [-8.669, 3.643, 16.006], [-11.556, 6.626, 16.012], [-2.89, 9.631, 16.009], [-3.865, 2.64, 16.009], [-6.763, 5.615, 16.017], [-9.647, 8.622, 16.02], [-10.587, 1.634, 15.99], [-4.799, 7.652, 16.026], [-5.766, 0.649, 16.03], [-12.049, 3.223, 16.918], [-7.243, 2.236, 16.89], [-10.136, 5.226, 16.906], [-12.996, 8.235, 16.901], [-2.436, 1.229, 16.904], [-5.32, 4.233, 16.926], [-8.216, 7.218, 16.948], [-9.162, 0.237, 16.918], [-3.385, 6.229, 16.912], [-6.286, 9.224, 16.927], [-1.933, 4.641, 17.796], [-8.671, 3.633, 17.792], [-11.564, 6.629, 17.802], [-2.892, 9.64, 17.794], [-3.86, 2.642, 17.795], [-6.751, 5.638, 17.803], [-9.646, 8.635, 17.813], [-10.587, 1.648, 17.792], [-4.81, 7.643, 17.802], [-5.79, 0.642, 17.809], [-2.083, 2.817, 18.336], [-8.808, 1.822, 18.345], [-11.697, 4.815, 18.348], [-3.034, 7.825, 18.338], [-4.011, 0.827, 18.34], [-6.901, 3.813, 18.339], [-9.796, 6.807, 18.355], [-12.656, 9.813, 18.342], [-4.958, 5.822, 18.34], [-7.857, 8.817, 18.35], [-3.51, 4.235, 19.219], [-10.243, 3.235, 19.232], [-1.583, 6.21, 19.246], [-4.458, 9.228, 19.232], [-5.444, 2.232, 19.227], [-8.323, 5.235, 19.216], [-11.218, 8.216, 19.238], [-0.621, 1.238, 19.22], [-6.388, 7.232, 19.217], [-7.368, 0.221, 19.242], [-2.077, 2.844, 20.134], [-8.819, 1.825, 20.134], [-11.697, 4.815, 20.146], [-3.03, 7.818, 20.112], [-4.014, 0.826, 20.114], [-6.921, 3.83, 20.118], [-9.798, 6.802, 20.147], [-12.672, 9.822, 20.136], [-4.96, 5.84, 20.134], [-7.857, 8.81, 20.136]]}}, {"contact_face": "(010)", "contact_strains_percent": [3.5, -5.0], "area_angstrom2": 102.5, "formula": "B90Ru56Si122", "electron_barrier_eV": 0.55, "hole_barrier_eV": 0.56, "interface_energy_J_per_m2": 1.1, "rough_electron_barriers_at_the_semiconductors_upper_and_lower_faces_from_the_field_in_its_middle_eV": [0.63, 0.48], "depth_of_the_deepest_atom_whose_bonding_differs_from_the_bulks_angstrom": 4.0, "k_mesh": [4, 2, 1], "largest_force_eV_per_angstrom": 0.111, "relaxation_settled": true, "thickest_mixed_layer_angstrom": 1.2, "contact_atoms": 146, "contact_atoms_over_3.6_angstrom_from_the_semiconductors": 89, "structure_from_the_learned_potential": {"lattice_angstrom": [[0.0, 6.662, 0.0], [-15.386, 0.0, 0.0], [7.05, -0.805, 36.032]], "species": ["B", "B", "B", "B", "B", "B", "B", "B", "B", "Ru", "Ru", "Ru", "Ru", "Ru", "Ru", "Ru", "Ru", "Ru", "B", "B", "B", "B", "B", "B", "B", "B", "B", "B", "B", "B", "B", "B", "B", "B", "B", "B", "Ru", "Ru", "Ru", "Ru", "Ru", "Ru", "Ru", "Ru", "Ru", "Si", "Si", "Si", "Si", "Si", "Si", "Si", "Si", "Si", "Si", "Si", "Si", "Ru", "Si", "Si", "Si", "Si", "Si", "Si", "Si", "Si", "Si", "Si", "Si", "Si", "Si", "Si", "Si", "Si", "Si", "Si", "Si", "Si", "Si", "Si", "Si", "Si", "Si", "Si", "Si", "Si", "Si", "Si", "Si", "Si", "Si", "Si", "Si", "Si", "Si", "Si", "Si", "Si", "Si", "Si", "Si", "Si", "Si", "Si", "Si", "Si", "Si", "Si", "Si", "Si", "Si", "Si", "Si", "Si", "Si", "Si", "Si", "Si", "Si", "Si", "Si", "Si", "Si", "Si", "Si", "Si", "Si", "Si", "Si", "Si", "Si", "Si", "Si", "Si", "Si", "Si", "Si", "Si", "Si", "Si", "Si", "Si", "Si", "Si", "Si", "Si", "Si", "Si", "Si", "Si", "Si", "Si", "Si", "Si", "Ru", "Si", "Si", "Si", "Si", "Si", "Si", "Si", "Si", "Si", "Si", "Si", "Si", "Si", "Si", "Ru", "Ru", "Ru", "Ru", "Ru", "Ru", "Ru", "Ru", "Ru", "B", "B", "B", "B", "B", "B", "B", "B", "B", "B", "B", "B", "B", "B", "B", "B", "B", "B", "Ru", "Ru", "Ru", "Ru", "Ru", "Ru", "Ru", "Ru", "Ru", "B", "B", "B", "B", "B", "B", "B", "B", "B", "B", "B", "B", "B", "B", "B", "B", "B", "B", "Ru", "Ru", "Ru", "Ru", "Ru", "Ru", "Ru", "Ru", "Ru", "B", "B", "B", "B", "B", "B", "B", "B", "B", "B", "B", "B", "B", "B", "B", "B", "B", "B", "Ru", "Ru", "Ru", "Ru", "Ru", "Ru", "Ru", "Ru", "Ru", "B", "B", "B", "B", "B", "B", "B", "B", "B"], "cartesian_positions_angstrom": [[-12.45, 4.307, -15.404], [-7.32, 4.317, -15.4], [-2.184, 4.309, -15.394], [-14.155, 6.54, -15.395], [-5.596, 2.11, -15.391], [-3.878, 6.548, -15.391], [-0.475, 2.09, -15.382], [-9.031, 6.549, -15.389], [-10.739, 2.095, -15.374], [-0.355, 5.359, -14.51], [-5.466, 5.386, -14.507], [-14.042, 3.135, -14.501], [-7.163, 0.938, -14.502], [-10.631, 5.38, -14.491], [-2.046, 0.911, -14.478], [-8.894, 3.132, -14.475], [-3.762, 3.136, -14.467], [-12.328, 0.931, -14.467], [-7.303, 4.301, -13.586], [-12.444, 4.286, -13.574], [-2.157, 4.277, -13.568], [-9.04, 6.563, -13.572], [-14.149, 6.524, -13.558], [-3.835, 6.538, -13.545], [-5.592, 2.11, -13.536], [-10.748, 2.078, -13.514], [-0.465, 2.053, -13.514], [-14.19, 4.773, -13.104], [-3.905, 4.785, -13.074], [-5.588, 0.371, -13.081], [-9.09, 4.8, -13.055], [-7.362, 2.563, -13.036], [-12.528, 2.546, -13.02], [-2.225, 2.531, -13.025], [-0.526, 0.299, -13.025], [-10.79, 0.334, -12.994], [-7.411, 5.998, -12.333], [-0.551, 3.729, -12.303], [-12.532, 5.897, -12.28], [-10.85, 3.712, -12.235], [-5.693, 3.785, -12.25], [-14.275, 1.464, -12.203], [-2.264, 5.928, -12.213], [-3.993, 1.528, -12.091], [-9.141, 1.51, -12.075], [-5.368, 6.293, -11.064], [-7.642, 3.152, -10.961], [-14.23, 4.865, -10.969], [-2.366, 3.273, -10.883], [-9.117, 5.022, -10.901], [-12.762, 2.754, -10.779], [-0.298, 0.173, -10.713], [-10.885, 6.651, -10.675], [-5.449, 2.387, -10.365], [-7.485, 0.731, -10.357], [-2.962, 0.338, -10.296], [-10.418, 2.472, -10.285], [-3.985, 4.774, -9.909], [-13.444, 3.339, -8.428], [-1.95, 3.327, -8.427], [-11.486, 6.648, -8.324], [-0.037, 0.038, -8.327], [-5.702, 3.365, -8.225], [-9.691, 3.256, -8.19], [-7.691, 0.05, -8.161], [-3.821, 6.658, -8.132], [-13.448, 1.112, -7.558], [-0.02, 4.448, -7.574], [-7.711, 4.423, -7.528], [-1.902, 1.154, -7.442], [-11.584, 4.441, -7.477], [-5.745, 1.138, -7.414], [-3.773, 4.41, -7.422], [-9.638, 1.071, -7.38], [-5.77, 1.11, -5.104], [-7.693, 4.442, -5.104], [-1.923, 1.11, -5.104], [-3.846, 4.442, -5.104], [-13.462, 1.11, -5.104], [0.0, 4.442, -5.104], [-9.616, 1.11, -5.104], [-11.539, 4.442, -5.104], [-3.846, 2.221, -4.318], [-5.77, 5.552, -4.318], [0.0, 2.221, -4.318], [-1.923, 5.552, -4.318], [-11.539, 2.221, -4.318], [-13.462, 5.552, -4.318], [-7.693, 2.221, -4.318], [-9.616, 5.552, -4.318], [-3.846, 2.221, -1.963], [-5.77, 5.552, -1.963], [0.0, 2.221, -1.963], [-1.923, 5.552, -1.963], [-11.539, 2.221, -1.963], [-13.462, 5.552, -1.963], [-7.693, 2.221, -1.963], [-9.616, 5.552, -1.963], [-1.923, 3.331, -1.178], [-3.846, 0.0, -1.178], [-13.462, 3.331, -1.178], [0.0, 6.662, -1.178], [-9.616, 3.331, -1.178], [-11.539, 6.662, -1.178], [-5.77, 3.331, -1.178], [-7.693, 6.662, -1.178], [-1.923, 3.331, 1.178], [-3.846, 6.662, 1.178], [-13.462, 3.331, 1.178], [0.0, 6.662, 1.178], [-9.616, 3.331, 1.178], [-11.539, 6.662, 1.178], [-5.77, 3.331, 1.178], [-7.693, 6.662, 1.178], [0.0, 4.442, 1.963], [-1.923, 1.11, 1.963], [-11.539, 4.442, 1.963], [-13.462, 1.11, 1.963], [-7.693, 4.442, 1.963], [-9.616, 1.11, 1.963], [-3.846, 4.442, 1.963], [-5.77, 1.11, 1.963], [0.0, 4.442, 4.318], [-1.923, 1.11, 4.318], [-11.539, 4.442, 4.318], [-13.462, 1.11, 4.318], [-7.693, 4.442, 4.318], [-9.616, 1.11, 4.318], [-3.846, 4.442, 4.318], [-5.77, 1.11, 4.318], [-13.462, 5.552, 5.104], [0.0, 2.221, 5.104], [-9.616, 5.552, 5.104], [-11.539, 2.221, 5.104], [-5.77, 5.552, 5.104], [-7.693, 2.221, 5.104], [-1.923, 5.552, 5.104], [-3.846, 2.221, 5.104], [-1.956, 5.479, 7.392], [-5.893, 5.523, 7.42], [-13.471, 5.563, 7.434], [-9.719, 5.532, 7.468], [-3.923, 2.131, 7.465], [-11.524, 2.2, 7.478], [-7.741, 2.282, 7.502], [-0.006, 2.174, 7.535], [-3.935, 6.505, 8.126], [-2.011, 3.262, 8.17], [-13.426, 3.348, 8.19], [-5.777, 3.338, 8.287], [-0.078, 6.553, 8.358], [-11.578, -0.011, 8.361], [-9.666, 3.375, 8.366], [-7.575, 0.15, 8.521], [-9.297, 5.852, 9.859], [-6.204, 1.272, 10.272], [-12.627, 3.767, 10.347], [-2.033, 3.918, 10.396], [-3.732, 6.104, 10.411], [-0.084, 5.402, 10.469], [-1.681, 0.663, 10.491], [-5.612, 3.684, 10.696], [-12.087, 6.128, 10.729], [-10.206, 3.358, 10.789], [-7.177, 5.445, 10.906], [-8.966, 1.3, 10.927], [-13.885, 1.059, 10.971], [-15.267, 2.978, 11.006], [-3.855, 1.834, 11.058], [-3.645, 4.442, 12.132], [-5.318, 0.091, 12.175], [-13.882, 4.59, 12.196], [-12.14, 2.382, 12.223], [-7.044, 2.284, 12.241], [-1.833, 2.354, 12.261], [-8.776, 4.556, 12.375], [-10.489, 0.116, 12.379], [-0.248, 0.12, 12.404], [-1.996, 5.717, 13.054], [-12.239, 5.751, 13.092], [-10.522, 3.522, 13.089], [-7.108, 5.758, 13.096], [-0.218, 3.557, 13.107], [-5.417, 3.509, 13.101], [-3.7, 1.278, 13.114], [-13.906, 1.312, 13.116], [-8.807, 1.304, 13.114], [-3.726, 6.159, 13.553], [-12.274, 3.991, 13.582], [-5.476, 1.746, 13.594], [-2.037, 4.004, 13.604], [-7.168, 3.994, 13.606], [-10.566, 1.788, 13.609], [-13.976, 6.213, 13.641], [-8.856, 6.22, 13.631], [-0.289, 1.81, 13.663], [-2.15, 0.7, 14.512], [-5.574, 5.158, 14.519], [-3.881, 2.93, 14.539], [-12.38, 0.717, 14.544], [-14.111, 2.959, 14.567], [-10.695, 5.142, 14.564], [-7.286, 0.722, 14.564], [-8.993, 2.936, 14.568], [-0.46, 5.157, 14.574], [-3.738, 6.197, 15.418], [-2.04, 3.976, 15.438], [-12.281, 3.988, 15.447], [-5.452, 1.756, 15.441], [-13.983, 6.212, 15.454], [-7.15, 3.981, 15.443], [-10.567, 1.767, 15.463], [-0.309, 1.769, 15.468], [-8.862, 6.202, 15.463], [-10.513, 3.522, 15.984], [-12.215, 5.741, 15.983], [-0.259, 3.531, 15.982], [-13.926, 1.307, 15.98], [-1.97, 5.743, 15.976], [-5.385, 3.523, 15.965], [-3.678, 1.293, 15.963], [-7.088, 5.738, 15.97], [-8.805, 1.299, 15.985], [-12.097, 2.344, 16.882], [-13.805, 4.569, 16.884], [-1.844, 2.338, 16.873], [-0.127, 0.125, 16.882], [-3.555, 4.563, 16.874], [-6.97, 2.344, 16.876], [-5.261, 0.12, 16.867], [-8.676, 4.562, 16.88], [-10.389, 0.119, 16.885], [-10.511, 3.518, 17.787], [-12.221, 5.743, 17.789], [-0.261, 3.523, 17.783], [-13.932, 1.305, 17.786], [-1.97, 5.744, 17.781], [-5.384, 3.519, 17.778], [-3.678, 1.3, 17.774], [-7.092, 5.741, 17.78], [-8.803, 1.298, 17.787], [-12.289, 3.977, 18.311], [-13.999, 6.204, 18.309], [-2.039, 3.977, 18.307], [-0.328, 1.76, 18.308], [-3.747, 6.201, 18.304], [-7.161, 3.977, 18.303], [-5.452, 1.753, 18.303], [-8.868, 6.197, 18.307], [-10.579, 1.756, 18.313], [-10.701, 5.15, 19.212], [-12.411, 0.717, 19.212], [-0.454, 5.156, 19.212], [-14.128, 2.939, 19.208], [-2.166, 0.714, 19.214], [-5.578, 5.152, 19.209], [-3.871, 2.929, 19.211], [-7.286, 0.71, 19.208], [-8.994, 2.926, 19.211], [-12.285, 3.972, 20.115], [-13.994, 6.205, 20.109], [-2.041, 3.976, 20.119], [-0.324, 1.756, 20.113], [-3.756, 6.203, 20.114], [-7.166, 3.976, 20.105], [-5.45, 1.745, 20.111], [-8.87, 6.194, 20.113], [-10.573, 1.744, 20.122]]}, "structure_relaxed_in_r2scan": {"lattice_angstrom": [[0.0, 6.662, 0.0], [-15.386, 0.0, 0.0], [7.079, -0.787, 36.046]], "species": ["B", "B", "B", "B", "B", "B", "B", "B", "B", "Ru", "Ru", "Ru", "Ru", "Ru", "Ru", "Ru", "Ru", "Ru", "B", "B", "B", "B", "B", "B", "B", "B", "B", "B", "B", "B", "B", "B", "B", "B", "B", "B", "Ru", "Ru", "Ru", "Ru", "Ru", "Ru", "Ru", "Ru", "Ru", "Si", "Si", "Si", "Si", "Si", "Si", "Si", "Si", "Si", "Si", "Si", "Si", "Ru", "Si", "Si", "Si", "Si", "Si", "Si", "Si", "Si", "Si", "Si", "Si", "Si", "Si", "Si", "Si", "Si", "Si", "Si", "Si", "Si", "Si", "Si", "Si", "Si", "Si", "Si", "Si", "Si", "Si", "Si", "Si", "Si", "Si", "Si", "Si", "Si", "Si", "Si", "Si", "Si", "Si", "Si", "Si", "Si", "Si", "Si", "Si", "Si", "Si", "Si", "Si", "Si", "Si", "Si", "Si", "Si", "Si", "Si", "Si", "Si", "Si", "Si", "Si", "Si", "Si", "Si", "Si", "Si", "Si", "Si", "Si", "Si", "Si", "Si", "Si", "Si", "Si", "Si", "Si", "Si", "Si", "Si", "Si", "Si", "Si", "Si", "Si", "Si", "Si", "Si", "Si", "Si", "Si", "Si", "Si", "Si", "Ru", "Si", "Si", "Si", "Si", "Si", "Si", "Si", "Si", "Si", "Si", "Si", "Si", "Si", "Si", "Ru", "Ru", "Ru", "Ru", "Ru", "Ru", "Ru", "Ru", "Ru", "B", "B", "B", "B", "B", "B", "B", "B", "B", "B", "B", "B", "B", "B", "B", "B", "B", "B", "Ru", "Ru", "Ru", "Ru", "Ru", "Ru", "Ru", "Ru", "Ru", "B", "B", "B", "B", "B", "B", "B", "B", "B", "B", "B", "B", "B", "B", "B", "B", "B", "B", "Ru", "Ru", "Ru", "Ru", "Ru", "Ru", "Ru", "Ru", "Ru", "B", "B", "B", "B", "B", "B", "B", "B", "B", "B", "B", "B", "B", "B", "B", "B", "B", "B", "Ru", "Ru", "Ru", "Ru", "Ru", "Ru", "Ru", "Ru", "Ru", "B", "B", "B", "B", "B", "B", "B", "B", "B"], "cartesian_positions_angstrom": [[-12.469, 4.288, -15.392], [-7.339, 4.298, -15.383], [-2.204, 4.283, -15.374], [-14.172, 6.514, -15.374], [-5.624, 2.085, -15.366], [-3.912, 6.519, -15.374], [-0.503, 2.06, -15.36], [-9.056, 6.53, -15.372], [-10.766, 2.072, -15.36], [-0.39, 5.344, -14.5], [-5.497, 5.367, -14.482], [-14.072, 3.109, -14.508], [-7.221, 0.94, -14.468], [-10.665, 5.376, -14.481], [-2.091, 0.892, -14.448], [-8.931, 3.136, -14.461], [-3.796, 3.129, -14.461], [-12.362, 0.919, -14.453], [-7.315, 4.268, -13.57], [-12.471, 4.251, -13.575], [-2.176, 4.25, -13.54], [-9.063, 6.533, -13.542], [-14.168, 6.486, -13.538], [-3.86, 6.499, -13.517], [-5.612, 2.079, -13.52], [-10.754, 2.044, -13.522], [-0.492, 2.022, -13.51], [-14.2, 4.748, -13.094], [-3.913, 4.772, -13.061], [-5.631, 0.338, -13.058], [-9.1, 4.788, -13.057], [-7.383, 2.555, -13.021], [-12.528, 2.528, -13.023], [-2.232, 2.516, -13.008], [-0.545, 0.278, -13.01], [-10.81, 0.326, -12.961], [-7.413, 5.946, -12.328], [-0.56, 3.689, -12.293], [-12.525, 5.874, -12.307], [-10.836, 3.705, -12.303], [-5.691, 3.743, -12.236], [-14.277, 1.477, -12.254], [-2.246, 5.901, -12.173], [-3.983, 1.493, -12.133], [-9.141, 1.483, -12.061], [-5.416, 6.275, -11.024], [-7.63, 3.111, -10.916], [-14.182, 4.743, -10.949], [-2.425, 3.26, -10.914], [-9.16, 4.943, -10.886], [-12.777, 2.666, -10.749], [-0.216, 0.08, -10.752], [-10.875, 6.622, -10.667], [-5.434, 2.333, -10.345], [-7.501, 0.686, -10.361], [-3.074, 0.251, -10.297], [-10.422, 2.534, -10.312], [-4.029, 4.684, -9.876], [-13.435, 3.356, -8.42], [-1.954, 3.312, -8.469], [-11.493, 6.677, -8.334], [-0.04, 0.049, -8.363], [-5.722, 3.332, -8.211], [-9.684, 3.298, -8.207], [-7.714, 0.063, -8.152], [-3.801, 6.656, -8.105], [-13.461, 1.125, -7.55], [-0.033, 4.459, -7.596], [-7.706, 4.434, -7.519], [-1.899, 1.154, -7.441], [-11.578, 4.466, -7.471], [-5.74, 1.118, -7.41], [-3.784, 4.382, -7.418], [-9.652, 1.105, -7.381], [-5.77, 1.11, -5.104], [-7.693, 4.442, -5.104], [-1.923, 1.11, -5.104], [-3.846, 4.442, -5.104], [-13.462, 1.11, -5.104], [0.0, 4.442, -5.104], [-9.616, 1.11, -5.104], [-11.539, 4.442, -5.104], [-3.846, 2.221, -4.318], [-5.77, 5.552, -4.318], [0.0, 2.221, -4.318], [-1.923, 5.552, -4.318], [-11.539, 2.221, -4.318], [-13.462, 5.552, -4.318], [-7.693, 2.221, -4.318], [-9.616, 5.552, -4.318], [-3.846, 2.221, -1.963], [-5.77, 5.552, -1.963], [0.0, 2.221, -1.963], [-1.923, 5.552, -1.963], [-11.539, 2.221, -1.963], [-13.462, 5.552, -1.963], [-7.693, 2.221, -1.963], [-9.616, 5.552, -1.963], [-1.923, 3.331, -1.178], [-3.846, 0.0, -1.178], [-13.462, 3.331, -1.178], [0.0, 6.662, -1.178], [-9.616, 3.331, -1.178], [-11.539, 6.662, -1.178], [-5.77, 3.331, -1.178], [-7.693, 6.662, -1.178], [-1.923, 3.331, 1.178], [-3.846, 6.662, 1.178], [-13.462, 3.331, 1.178], [0.0, 6.662, 1.178], [-9.616, 3.331, 1.178], [-11.539, 6.662, 1.178], [-5.77, 3.331, 1.178], [-7.693, 6.662, 1.178], [0.0, 4.442, 1.963], [-1.923, 1.11, 1.963], [-11.539, 4.442, 1.963], [-13.462, 1.11, 1.963], [-7.693, 4.442, 1.963], [-9.616, 1.11, 1.963], [-3.846, 4.442, 1.963], [-5.77, 1.11, 1.963], [0.0, 4.442, 4.318], [-1.923, 1.11, 4.318], [-11.539, 4.442, 4.318], [-13.462, 1.11, 4.318], [-7.693, 4.442, 4.318], [-9.616, 1.11, 4.318], [-3.846, 4.442, 4.318], [-5.77, 1.11, 4.318], [-13.462, 5.552, 5.104], [0.0, 2.221, 5.104], [-9.616, 5.552, 5.104], [-11.539, 2.221, 5.104], [-5.77, 5.552, 5.104], [-7.693, 2.221, 5.104], [-1.923, 5.552, 5.104], [-3.846, 2.221, 5.104], [-1.935, 5.468, 7.388], [-5.867, 5.548, 7.417], [-13.462, 5.525, 7.424], [-9.673, 5.552, 7.489], [-3.924, 2.138, 7.461], [-11.543, 2.197, 7.469], [-7.731, 2.299, 7.505], [-0.017, 2.141, 7.536], [-3.904, 6.514, 8.129], [-2.01, 3.253, 8.178], [-13.446, 3.317, 8.231], [-5.77, 3.369, 8.279], [-0.04, 6.514, 8.333], [-11.563, -0.018, 8.315], [-9.689, 3.387, 8.321], [-7.54, 0.174, 8.524], [-9.306, 5.955, 9.904], [-6.232, 1.263, 10.349], [-12.634, 3.791, 10.401], [-2.049, 3.974, 10.387], [-3.794, 6.063, 10.424], [-0.062, 5.459, 10.469], [-1.727, 0.617, 10.536], [-5.672, 3.698, 10.687], [-12.034, 6.152, 10.657], [-10.215, 3.468, 10.724], [-7.197, 5.457, 10.922], [-9.039, 1.385, 10.959], [-13.858, 1.07, 10.984], [-15.301, 2.957, 10.983], [-3.882, 1.733, 11.071], [-3.687, 4.464, 12.164], [-5.378, 0.094, 12.291], [-13.94, 4.574, 12.252], [-12.194, 2.362, 12.307], [-7.096, 2.326, 12.302], [-1.868, 2.376, 12.276], [-8.826, 4.562, 12.414], [-10.531, 0.121, 12.422], [-0.253, 0.12, 12.442], [-1.998, 5.722, 13.088], [-12.246, 5.724, 13.131], [-10.542, 3.511, 13.111], [-7.137, 5.738, 13.12], [-0.232, 3.54, 13.134], [-5.426, 3.51, 13.106], [-3.712, 1.272, 13.147], [-13.905, 1.286, 13.15], [-8.829, 1.29, 13.143], [-3.735, 6.164, 13.578], [-12.279, 3.994, 13.612], [-5.493, 1.772, 13.614], [-2.031, 4.018, 13.609], [-7.184, 4.003, 13.624], [-10.576, 1.792, 13.632], [-13.979, 6.211, 13.662], [-8.871, 6.231, 13.642], [-0.304, 1.797, 13.678], [-2.147, 0.687, 14.544], [-5.564, 5.127, 14.541], [-3.863, 2.912, 14.552], [-12.362, 0.695, 14.576], [-14.097, 2.919, 14.574], [-10.672, 5.12, 14.58], [-7.261, 0.694, 14.574], [-8.969, 2.917, 14.581], [-0.43, 5.134, 14.589], [-3.732, 6.188, 15.443], [-2.033, 3.973, 15.455], [-12.275, 3.977, 15.465], [-5.448, 1.751, 15.456], [-13.974, 6.201, 15.485], [-7.152, 3.975, 15.46], [-10.559, 1.751, 15.484], [-0.312, 1.753, 15.481], [-8.857, 6.19, 15.479], [-10.499, 3.504, 16.005], [-12.208, 5.73, 16.006], [-0.246, 3.51, 15.999], [-13.92, 1.294, 16.001], [-1.956, 5.737, 15.991], [-5.375, 3.511, 15.977], [-3.672, 1.286, 15.98], [-7.081, 5.727, 15.988], [-8.798, 1.279, 16.004], [-12.088, 2.342, 16.907], [-13.801, 4.568, 16.912], [-1.837, 2.341, 16.898], [-0.123, 0.124, 16.922], [-3.55, 4.566, 16.9], [-6.971, 2.351, 16.892], [-5.264, 0.132, 16.898], [-8.675, 4.564, 16.907], [-10.384, 0.117, 16.922], [-10.502, 3.511, 17.814], [-12.21, 5.732, 17.818], [-0.251, 3.518, 17.808], [-13.919, 1.299, 17.814], [-1.958, 5.739, 17.803], [-5.375, 3.513, 17.794], [-3.665, 1.296, 17.795], [-7.084, 5.729, 17.798], [-8.788, 1.287, 17.812], [-12.284, 3.966, 18.336], [-13.999, 6.191, 18.342], [-2.038, 3.968, 18.332], [-0.324, 1.751, 18.335], [-3.743, 6.193, 18.328], [-7.159, 3.965, 18.327], [-5.45, 1.748, 18.322], [-8.867, 6.183, 18.335], [-10.574, 1.746, 18.34], [-10.692, 5.133, 19.247], [-12.404, 0.701, 19.237], [-0.445, 5.143, 19.235], [-14.117, 2.923, 19.235], [-2.155, 0.7, 19.238], [-5.572, 5.129, 19.227], [-3.866, 2.92, 19.229], [-7.271, 0.684, 19.234], [-8.982, 2.904, 19.24], [-12.285, 3.966, 20.152], [-13.999, 6.206, 20.153], [-2.036, 3.973, 20.15], [-0.321, 1.759, 20.144], [-3.753, 6.201, 20.135], [-7.165, 3.972, 20.132], [-5.445, 1.743, 20.132], [-8.87, 6.193, 20.149], [-10.575, 1.736, 20.16]]}}, {"contact_face": "(101)", "contact_strains_percent": [2.7, -5.1], "area_angstrom2": 89.7, "formula": "B80Ru49Si109", "electron_barrier_eV": 0.56, "hole_barrier_eV": 0.55, "interface_energy_J_per_m2": 0.97, "rough_electron_barriers_at_the_semiconductors_upper_and_lower_faces_from_the_field_in_its_middle_eV": [0.71, 0.42], "depth_of_the_deepest_atom_whose_bonding_differs_from_the_bulks_angstrom": 3.8, "k_mesh": [4, 4, 1], "largest_force_eV_per_angstrom": 0.059, "relaxation_settled": true, "thickest_mixed_layer_angstrom": 1.5, "contact_atoms": 129, "contact_atoms_over_3.6_angstrom_from_the_semiconductors": 74, "structure_from_the_learned_potential": {"lattice_angstrom": [[-1.923, 9.993, 0.0], [-7.693, -6.662, 0.0], [1.215, -0.893, 36.883]], "species": ["Ru", "Ru", "Ru", "Ru", "Ru", "Ru", "Ru", "Ru", "B", "B", "B", "B", "B", "B", "B", "B", "B", "B", "B", "B", "B", "B", "B", "B", "Ru", "Ru", "Ru", "Ru", "Ru", "Ru", "Ru", "Ru", "Si", "Si", "Si", "Si", "Si", "Si", "Si", "Si", "Si", "Si", "Si", "Ru", "Si", "Si", "Si", "Si", "Si", "Si", "Si", "Si", "Si", "Si", "Si", "Si", "Si", "Si", "Si", "Si", "Si", "Si", "Si", "Si", "Si", "Si", "Si", "Si", "Si", "Si", "Si", "Si", "Si", "Si", "Si", "Si", "Si", "Si", "Si", "Si", "Si", "Si", "Si", "Si", "Si", "Si", "Si", "Si", "Si", "Si", "Si", "Si", "Si", "Si", "Si", "Si", "Si", "Si", "Si", "Si", "Si", "Si", "Si", "Si", "Si", "Si", "Si", "Si", "Si", "Si", "Si", "Si", "Si", "Si", "Si", "Si", "Si", "Si", "Si", "Si", "Si", "Si", "Si", "Si", "Si", "Si", "Si", "Si", "Si", "Si", "Si", "Si", "Si", "Si", "Si", "Si", "Si", "Si", "Si", "Si", "Si", "Si", "Ru", "Ru", "Ru", "Ru", "Ru", "Ru", "Ru", "Ru", "B", "B", "B", "B", "B", "B", "B", "B", "B", "B", "B", "B", "B", "B", "B", "B", "Ru", "Ru", "Ru", "Ru", "Ru", "Ru", "Ru", "Ru", "B", "B", "B", "B", "B", "B", "B", "B", "B", "B", "B", "B", "B", "B", "B", "B", "Ru", "Ru", "Ru", "Ru", "Ru", "Ru", "Ru", "Ru", "B", "B", "B", "B", "B", "B", "B", "B", "B", "B", "B", "B", "B", "B", "B", "B", "Ru", "Ru", "Ru", "Ru", "Ru", "Ru", "Ru", "Ru", "B", "B", "B", "B", "B", "B", "B", "B", "B", "B", "B", "B", "B", "B", "B", "B"], "cartesian_positions_angstrom": [[-8.486, -1.252, -15.255], [-4.602, 2.084, -15.24], [-1.748, -1.241, -15.237], [-5.591, -4.59, -15.236], [-7.533, 2.507, -14.761], [-0.756, 2.492, -14.737], [-3.643, 5.822, -14.728], [-4.626, -0.839, -14.712], [-7.908, 0.452, -14.104], [-6.71, -0.869, -14.097], [-5.71, 5.767, -14.091], [-4.94, -2.862, -14.07], [-1.907, 9.125, -14.045], [-2.838, 2.41, -14.023], [-1.145, 0.464, -14.023], [-3.985, 3.796, -14.015], [-7.745, -2.327, -13.535], [-5.576, 2.963, -13.522], [-6.755, 4.319, -13.516], [-6.531, -3.695, -13.505], [-1.773, 6.27, -13.487], [-2.956, 7.655, -13.475], [-3.949, 0.96, -13.444], [-2.739, -0.427, -13.423], [-6.069, 0.921, -13.008], [-3.069, -2.492, -12.94], [-2.092, 4.158, -12.858], [-6.91, -5.723, -12.749], [-8.767, 1.391, -12.398], [-5.96, -1.934, -12.4], [-4.949, 4.765, -12.335], [-2.159, 1.314, -12.296], [-6.919, 2.872, -11.827], [-7.976, -3.833, -11.797], [-5.108, -4.213, -11.686], [-1.968, 6.105, -11.359], [-4.426, 1.238, -11.312], [-2.462, -0.903, -11.284], [-7.258, -0.005, -10.973], [-2.15, 9.721, -10.85], [-4.155, 6.536, -10.789], [-2.766, 3.224, -10.768], [-5.217, 3.336, -10.342], [-8.221, -2.141, -10.289], [-4.453, -0.761, -10.149], [-5.884, -2.713, -10.079], [-7.649, 0.031, -8.493], [-1.932, 9.976, -8.451], [-1.937, 3.365, -8.423], [-3.893, 6.656, -8.378], [-5.695, 3.345, -8.103], [-3.869, -0.043, -8.039], [-5.697, -3.356, -7.923], [-7.681, -2.179, -7.546], [-1.923, 7.759, -7.592], [-1.887, 1.138, -7.544], [-7.719, 4.362, -7.48], [-3.78, 4.486, -7.438], [-5.796, 1.088, -7.426], [-3.754, -2.25, -7.347], [-7.693, -2.221, -5.104], [-1.923, 7.773, -5.104], [-5.77, 1.11, -5.104], [-7.693, 4.442, -5.104], [-1.923, 1.11, -5.104], [-3.846, 4.442, -5.104], [-3.846, -2.221, -5.104], [-5.77, -1.11, -4.318], [-7.693, 2.221, -4.318], [-3.846, 2.221, -4.318], [-5.77, 5.552, -4.318], [-7.693, -4.442, -4.318], [-1.923, 5.552, -4.318], [-1.923, -1.11, -4.318], [-5.77, -1.11, -1.963], [-7.693, 2.221, -1.963], [-3.846, 2.221, -1.963], [-5.77, 5.552, -1.963], [-7.693, -4.442, -1.963], [-1.923, 5.552, -1.963], [-1.923, -1.11, -1.963], [-3.846, 0.0, -1.178], [-5.77, 3.331, -1.178], [-1.923, 3.331, -1.178], [-3.846, 6.662, -1.178], [-5.77, -3.331, -1.178], [-7.693, 0.0, -1.178], [-1.923, 9.993, -1.178], [-3.846, 0.0, 1.178], [-5.77, 3.331, 1.178], [-1.923, 3.331, 1.178], [-3.846, 6.662, 1.178], [-5.77, -3.331, 1.178], [-7.693, 0.0, 1.178], [-1.923, 9.993, 1.178], [-1.923, 1.11, 1.963], [-3.846, 4.442, 1.963], [-7.693, -2.221, 1.963], [-1.923, 7.773, 1.963], [-3.846, -2.221, 1.963], [-5.77, 1.11, 1.963], [-7.693, 4.442, 1.963], [-1.923, 1.11, 4.318], [-3.846, 4.442, 4.318], [-7.693, -2.221, 4.318], [-1.923, 7.773, 4.318], [-3.846, -2.221, 4.318], [-5.77, 1.11, 4.318], [-7.693, 4.442, 4.318], [-7.693, -4.442, 5.104], [-1.923, 5.552, 5.104], [-5.77, -1.11, 5.104], [-7.693, 2.221, 5.104], [-1.923, -1.11, 5.104], [-3.846, 2.221, 5.104], [-5.77, 5.552, 5.104], [-1.928, -1.124, 7.391], [-7.616, -4.456, 7.446], [-1.866, 5.594, 7.464], [-5.826, 5.466, 7.463], [-5.803, -1.102, 7.491], [-3.905, 2.194, 7.508], [-7.773, 2.248, 7.519], [-1.89, 3.316, 7.986], [-3.89, 6.614, 8.049], [-3.826, -0.059, 8.209], [-0.14, 0.045, 8.345], [-7.682, 0.066, 8.388], [-5.702, -3.304, 8.384], [-5.833, 3.266, 8.426], [-1.46, 3.362, 10.194], [-4.327, 6.965, 10.256], [-3.579, -0.868, 10.413], [-4.934, -2.909, 10.665], [-0.552, 0.674, 10.68], [-7.279, 0.55, 10.74], [-6.314, 2.923, 10.831], [-3.445, 4.232, 11.154], [-7.958, 4.633, 11.123], [-7.613, -2.354, 11.626], [-2.653, 7.575, 11.681], [-3.827, 0.945, 11.823], [-5.6, -0.806, 12.029], [-8.544, 2.478, 12.188], [-4.918, 5.768, 12.229], [-1.99, 2.427, 12.269], [-1.794, -0.382, 12.576], [-8.5, -0.366, 12.665], [-4.754, 2.936, 12.717], [-5.784, -3.596, 12.738], [-4.246, 7.567, 13.259], [-2.998, 6.121, 13.259], [-7.985, 4.258, 13.271], [-6.781, 2.852, 13.301], [-1.333, 4.252, 13.31], [-7.826, -3.818, 13.307], [-3.889, -0.569, 13.323], [-5.215, 0.885, 13.336], [-9.582, 3.363, 13.829], [-6.703, -0.007, 13.851], [-1.153, 1.344, 13.864], [-7.872, 1.386, 13.86], [-5.051, -1.886, 13.876], [-4.093, 4.709, 13.886], [-2.904, 3.386, 13.903], [-3.901, -3.278, 13.899], [-2.284, 8.0, 14.537], [-3.235, 1.325, 14.553], [-6.145, 4.659, 14.568], [-7.133, -2.013, 14.608], [-7.083, -4.921, 15.046], [-2.293, 5.097, 15.049], [-6.126, 1.727, 15.074], [-3.244, -1.578, 15.067], [-5.317, -1.635, 15.723], [-1.447, 1.691, 15.706], [-8.188, 1.687, 15.697], [-4.35, 5.034, 15.718], [-5.522, 6.383, 15.714], [-9.353, 3.048, 15.692], [-6.489, -0.292, 15.725], [-2.618, 3.05, 15.72], [-6.369, -3.117, 16.272], [-2.516, 0.22, 16.263], [-1.566, 6.893, 16.253], [-5.406, 3.545, 16.26], [-5.205, -4.458, 16.267], [-1.35, -1.124, 16.249], [-8.104, -1.119, 16.279], [-4.235, 2.204, 16.265], [-0.753, 3.492, 16.935], [-4.581, 0.166, 16.922], [-3.629, 6.834, 16.913], [-7.473, 3.494, 16.916], [-4.586, -2.745, 17.437], [-0.726, 0.59, 17.411], [-7.476, 0.595, 17.428], [-3.62, 3.919, 17.426], [-6.651, -2.792, 18.085], [-2.795, 0.536, 18.082], [-1.847, 7.202, 18.078], [-5.684, 3.867, 18.08], [-6.848, 5.21, 18.082], [-3.008, 8.55, 18.076], [-7.815, -1.446, 18.085], [-3.962, 1.883, 18.084], [-7.703, -4.272, 18.628], [-3.854, -0.937, 18.632], [-2.899, 5.726, 18.625], [-6.743, 2.394, 18.625], [-6.537, -5.615, 18.624], [-2.69, -2.281, 18.631], [-1.736, 4.377, 18.633], [-5.577, 1.049, 18.626], [-2.073, 2.334, 19.289], [-5.921, -0.984, 19.279], [-4.956, 5.673, 19.281], [-8.82, 2.344, 19.283], [-5.916, -3.899, 19.785], [-2.068, -0.566, 19.792], [-8.808, -0.562, 19.782], [-4.957, 2.76, 19.792], [-7.982, -3.958, 20.45], [-4.131, -0.615, 20.457], [-3.172, 6.044, 20.456], [-7.028, 2.72, 20.432], [-8.189, 4.058, 20.444], [-4.338, 7.392, 20.452], [-1.456, 4.053, 20.445], [-5.294, 0.727, 20.446], [-1.341, 1.233, 21.006], [-5.191, -2.095, 20.987], [-4.223, 4.559, 20.985], [-8.102, 1.249, 20.99], [-0.176, -0.114, 21.009], [-4.026, -3.44, 20.991], [-3.052, 3.216, 21.006], [-6.932, -0.106, 20.97]]}, "structure_relaxed_in_r2scan": {"lattice_angstrom": [[-1.923, 9.993, 0.0], [-7.693, -6.662, 0.0], [1.171, -0.864, 36.85]], "species": ["Ru", "Ru", "Ru", "Ru", "Ru", "Ru", "Ru", "Ru", "B", "B", "B", "B", "B", "B", "B", "B", "B", "B", "B", "B", "B", "B", "B", "B", "Ru", "Ru", "Ru", "Ru", "Ru", "Ru", "Ru", "Ru", "Si", "Si", "Si", "Si", "Si", "Si", "Si", "Si", "Si", "Si", "Si", "Ru", "Si", "Si", "Si", "Si", "Si", "Si", "Si", "Si", "Si", "Si", "Si", "Si", "Si", "Si", "Si", "Si", "Si", "Si", "Si", "Si", "Si", "Si", "Si", "Si", "Si", "Si", "Si", "Si", "Si", "Si", "Si", "Si", "Si", "Si", "Si", "Si", "Si", "Si", "Si", "Si", "Si", "Si", "Si", "Si", "Si", "Si", "Si", "Si", "Si", "Si", "Si", "Si", "Si", "Si", "Si", "Si", "Si", "Si", "Si", "Si", "Si", "Si", "Si", "Si", "Si", "Si", "Si", "Si", "Si", "Si", "Si", "Si", "Si", "Si", "Si", "Si", "Si", "Si", "Si", "Si", "Si", "Si", "Si", "Si", "Si", "Si", "Si", "Si", "Si", "Si", "Si", "Si", "Si", "Si", "Si", "Si", "Si", "Si", "Ru", "Ru", "Ru", "Ru", "Ru", "Ru", "Ru", "Ru", "B", "B", "B", "B", "B", "B", "B", "B", "B", "B", "B", "B", "B", "B", "B", "B", "Ru", "Ru", "Ru", "Ru", "Ru", "Ru", "Ru", "Ru", "B", "B", "B", "B", "B", "B", "B", "B", "B", "B", "B", "B", "B", "B", "B", "B", "Ru", "Ru", "Ru", "Ru", "Ru", "Ru", "Ru", "Ru", "B", "B", "B", "B", "B", "B", "B", "B", "B", "B", "B", "B", "B", "B", "B", "B", "Ru", "Ru", "Ru", "Ru", "Ru", "Ru", "Ru", "Ru", "B", "B", "B", "B", "B", "B", "B", "B", "B", "B", "B", "B", "B", "B", "B", "B"], "cartesian_positions_angstrom": [[-8.382, -1.27, -15.224], [-4.521, 2.081, -15.208], [-1.654, -1.247, -15.228], [-5.496, -4.586, -15.221], [-7.437, 2.507, -14.748], [-0.669, 2.494, -14.714], [-3.547, 5.819, -14.711], [-4.545, -0.832, -14.69], [-7.819, 0.439, -14.078], [-6.617, -0.883, -14.039], [-5.625, 5.772, -14.056], [-4.875, -2.862, -14.004], [-1.828, 9.113, -14.018], [-2.752, 2.426, -13.993], [-1.062, 0.448, -14.002], [-3.909, 3.798, -13.951], [-7.667, -2.353, -13.48], [-5.508, 2.957, -13.478], [-6.675, 4.296, -13.511], [-6.451, -3.706, -13.462], [-1.691, 6.261, -13.455], [-2.888, 7.642, -13.463], [-3.87, 0.967, -13.42], [-2.645, -0.419, -13.415], [-5.969, 0.919, -12.968], [-2.989, -2.474, -12.944], [-1.979, 4.171, -12.773], [-6.821, -5.754, -12.755], [-8.687, 1.376, -12.377], [-5.93, -1.927, -12.294], [-4.898, 4.793, -12.286], [-2.062, 1.342, -12.305], [-6.893, 2.803, -11.737], [-7.876, -3.923, -11.64], [-5.117, -4.347, -11.66], [-1.929, 6.115, -11.287], [-4.301, 1.243, -11.261], [-2.363, -0.896, -11.258], [-7.214, -0.022, -10.967], [-2.078, 9.672, -10.816], [-4.107, 6.548, -10.781], [-2.659, 3.171, -10.715], [-5.182, 3.355, -10.334], [-8.158, -2.127, -10.228], [-4.402, -0.817, -10.236], [-5.895, -2.92, -10.074], [-7.633, 0.015, -8.514], [-1.909, 9.987, -8.442], [-1.991, 3.344, -8.395], [-3.877, 6.667, -8.377], [-5.692, 3.33, -8.096], [-3.863, -0.077, -8.096], [-5.654, -3.358, -7.872], [-7.673, -2.222, -7.55], [-1.892, 7.756, -7.596], [-1.884, 1.112, -7.548], [-7.698, 4.357, -7.469], [-3.796, 4.494, -7.426], [-5.771, 1.062, -7.437], [-3.723, -2.245, -7.335], [-7.693, -2.221, -5.104], [-1.923, 7.773, -5.104], [-5.77, 1.11, -5.104], [-7.693, 4.442, -5.104], [-1.923, 1.11, -5.104], [-3.846, 4.442, -5.104], [-3.846, -2.221, -5.104], [-5.77, -1.11, -4.318], [-7.693, 2.221, -4.318], [-3.846, 2.221, -4.318], [-5.77, 5.552, -4.318], [-7.693, -4.442, -4.318], [-1.923, 5.552, -4.318], [-1.923, -1.11, -4.318], [-5.77, -1.11, -1.963], [-7.693, 2.221, -1.963], [-3.846, 2.221, -1.963], [-5.77, 5.552, -1.963], [-7.693, -4.442, -1.963], [-1.923, 5.552, -1.963], [-1.923, -1.11, -1.963], [-3.846, 0.0, -1.178], [-5.77, 3.331, -1.178], [-1.923, 3.331, -1.178], [-3.846, 6.662, -1.178], [-5.77, -3.331, -1.178], [-7.693, 0.0, -1.178], [-1.923, 9.993, -1.178], [-3.846, 0.0, 1.178], [-5.77, 3.331, 1.178], [-1.923, 3.331, 1.178], [-3.846, 6.662, 1.178], [-5.77, -3.331, 1.178], [-7.693, 0.0, 1.178], [-1.923, 9.993, 1.178], [-1.923, 1.11, 1.963], [-3.846, 4.442, 1.963], [-7.693, -2.221, 1.963], [-1.923, 7.773, 1.963], [-3.846, -2.221, 1.963], [-5.77, 1.11, 1.963], [-7.693, 4.442, 1.963], [-1.923, 1.11, 4.318], [-3.846, 4.442, 4.318], [-7.693, -2.221, 4.318], [-1.923, 7.773, 4.318], [-3.846, -2.221, 4.318], [-5.77, 1.11, 4.318], [-7.693, 4.442, 4.318], [-7.693, -4.442, 5.104], [-1.923, 5.552, 5.104], [-5.77, -1.11, 5.104], [-7.693, 2.221, 5.104], [-1.923, -1.11, 5.104], [-3.846, 2.221, 5.104], [-5.77, 5.552, 5.104], [-1.942, -1.116, 7.384], [-7.61, -4.475, 7.45], [-1.878, 5.589, 7.461], [-5.818, 5.46, 7.46], [-5.818, -1.11, 7.485], [-3.914, 2.198, 7.506], [-7.768, 2.24, 7.531], [-1.887, 3.309, 7.967], [-3.892, 6.627, 8.034], [-3.848, -0.059, 8.189], [-0.15, 0.023, 8.374], [-7.7, 0.047, 8.399], [-5.688, -3.313, 8.379], [-5.838, 3.267, 8.444], [-1.47, 3.413, 10.178], [-4.322, 7.04, 10.236], [-3.678, -0.827, 10.406], [-4.884, -2.932, 10.68], [-0.568, 0.697, 10.671], [-7.325, 0.496, 10.742], [-6.358, 2.896, 10.871], [-3.502, 4.208, 11.112], [-7.996, 4.622, 11.134], [-7.594, -2.332, 11.602], [-2.627, 7.569, 11.641], [-3.807, 0.99, 11.784], [-5.679, -0.82, 12.066], [-8.569, 2.473, 12.216], [-4.826, 5.824, 12.214], [-1.938, 2.456, 12.251], [-1.819, -0.366, 12.594], [-8.487, -0.346, 12.723], [-4.757, 2.948, 12.734], [-5.752, -3.628, 12.754], [-4.184, 7.581, 13.292], [-2.941, 6.149, 13.278], [-7.983, 4.263, 13.303], [-6.772, 2.865, 13.291], [-1.301, 4.268, 13.323], [-7.789, -3.807, 13.309], [-3.894, -0.504, 13.348], [-5.141, 0.896, 13.347], [-9.594, 3.371, 13.837], [-6.66, 0.032, 13.862], [-1.138, 1.367, 13.862], [-7.852, 1.411, 13.883], [-4.986, -1.872, 13.88], [-4.038, 4.735, 13.871], [-2.868, 3.397, 13.907], [-3.838, -3.261, 13.888], [-2.264, 7.995, 14.561], [-3.214, 1.342, 14.603], [-6.123, 4.666, 14.586], [-7.079, -1.982, 14.593], [-7.063, -4.913, 15.074], [-2.262, 5.107, 15.099], [-6.106, 1.748, 15.094], [-3.218, -1.58, 15.104], [-5.273, -1.62, 15.723], [-1.422, 1.709, 15.709], [-8.16, 1.711, 15.705], [-4.316, 5.048, 15.714], [-5.49, 6.389, 15.715], [-9.326, 3.06, 15.696], [-6.446, -0.269, 15.724], [-2.586, 3.067, 15.719], [-6.341, -3.103, 16.258], [-2.481, 0.228, 16.261], [-1.534, 6.903, 16.256], [-5.373, 3.562, 16.253], [-5.179, -4.443, 16.262], [-1.326, -1.11, 16.251], [-8.064, -1.103, 16.267], [-4.207, 2.225, 16.269], [-0.71, 3.515, 16.928], [-4.55, 0.185, 16.928], [-3.594, 6.848, 16.921], [-7.439, 3.508, 16.922], [-4.558, -2.734, 17.442], [-0.696, 0.603, 17.423], [-7.441, 0.612, 17.431], [-3.591, 3.937, 17.433], [-6.612, -2.774, 18.086], [-2.759, 0.555, 18.087], [-1.806, 7.221, 18.088], [-5.646, 3.885, 18.083], [-6.815, 5.228, 18.086], [-2.971, 8.566, 18.085], [-7.781, -1.428, 18.086], [-3.922, 1.901, 18.091], [-7.672, -4.25, 18.626], [-3.824, -0.921, 18.632], [-2.864, 5.741, 18.628], [-6.709, 2.412, 18.625], [-6.506, -5.593, 18.621], [-2.658, -2.263, 18.633], [-1.699, 4.395, 18.63], [-5.542, 1.068, 18.624], [-2.034, 2.354, 19.295], [-5.886, -0.962, 19.278], [-4.918, 5.69, 19.283], [-8.775, 2.371, 19.283], [-5.881, -3.879, 19.79], [-2.038, -0.544, 19.798], [-8.772, -0.55, 19.791], [-4.918, 2.783, 19.792], [-7.939, -3.936, 20.458], [-4.098, -0.589, 20.462], [-3.133, 6.068, 20.461], [-6.989, 2.745, 20.44], [-8.15, 4.083, 20.449], [-4.296, 7.406, 20.459], [-1.411, 4.068, 20.452], [-5.255, 0.75, 20.448], [-1.307, 1.256, 21.012], [-5.155, -2.077, 20.986], [-4.182, 4.578, 20.987], [-8.054, 1.263, 20.991], [-0.145, -0.093, 21.008], [-3.987, -3.417, 21.0], [-3.01, 3.236, 21.014], [-6.891, -0.088, 20.973]]}}], "notes_on_the_results": {"notes": ["in 3 of its 4 cells the two crystals have mixed, so the interface isn't abrupt: the barrier there is that of the mixed layer found, and not of the contact's own crystal and face, and the interface energy includes the heat of that reaction, as far as this thin cell and short search let it go", "the search could add or remove atoms at the chemical potentials given, as if from a reservoir, and the interface energy includes what that gained; had the two crystals been their only source, with pure elements left over, the same cells would give 1.40 J/m², or less if those elements reacted in turn"]}, "run_times": ["structure search with the learned potential PET-MAD, 8 runs (237 to 301 atoms): 1,459 to 2,533 s each on 16 vCPUs (AMD EPYC, Intel Xeon).", "r²SCAN relaxation in our DFT code, 4 runs (238 to 301 atoms): 412 to 652 s each on 16 vCPUs (AMD EPYC).", "r²SCAN single point in our DFT code (244 atoms): 1,263 s on 16 vCPUs (AMD EPYC).", "r²SCAN single point in our DFT code (301 atoms): 166 s on 60 vCPUs (Intel Xeon).", "r²SCAN single point in our DFT code, 2 runs (238 to 268 atoms): 268 to 461 s each on 16 vCPUs (AMD EPYC)."]}